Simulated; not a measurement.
{"material": "Cu in Pd at 750 K", "family": "solutes at the grain boundaries of liners, plugs and other chip metals", "design": {"metal": "Pd", "solute": "Cu", "kelvin": 750}, "subject": "A solute's segregation to high-angle grain boundaries of a metal", "method": "The DFT code: r²SCAN with PAW at 420 eV and Gaussian smearing of 0.2 eV, extrapolated to none, with spin where the host is Co, and a starting spin on solutes that may keep one. One solute lies in a crystal of 96 to 128 atoms, or at one of three high-angle boundaries in a periodic bicrystal of 80 to 112. The learned potential PET-OMat (or PET-MAD, for Ti, and for O and F in Co, Mo and W) picks up to four sites at each, and DFT relaxes them. The boundaries' widths, the harmonic vibrations and the thermal expansion come from such a potential. White and Coghlan's isotherm combines the sites. Each energy is corrected, from DFT's stress, for the strain that the cell would release if the grain could swell or the boundary widen. The boundary's stiffness is the potential's.", "check_against_measurements": {"summary": "No usable free energy of one solute was found measured in any of these metals, so the checks are on others. On fourteen pairs in Cu, Ni, Al, Pt and Nb, the change between two solutes was 0.28 eV off, against 0.46 for predicting no change, and on ten in Fe it was 0.55 against 0.35, mostly since P and S were 1.1 and 0.7 eV too strong, with nearly every large change in the right direction. The measured values were about 0.6 of ours, so the error grows with the strength. Four pairs in hcp metals were checked, which is too few for a verdict. Ca and Y in Mg (−0.37 and −0.25 eV) were near the −0.32 and −0.27 that we derived from single boundaries' profiles (Mouhib 2024, whose own value from the peak is about −0.16, and Robson 2016). Co and Cr in Zr were too strong by 1.2 and 0.5 eV, against tracer diffusion's −0.07 and 0 (Corvalán Moya 2007), and the cause is unchecked. In an as-grown Ru film, which needn't be at equilibrium, one impurity that segregates in our calculation wasn't enriched at the boundaries (Wang and co-workers). Nothing checks the deepest site or the added volume, and the clean boundaries' energies, which the reports print, failed a check against hot metals, by threefold in W and Mo.", "properties": {"free energy of segregation to the boundaries": {"bar": "unchecked", "least_change_taken_as_resolved": "0.7 eV"}}, "failed": {"a clean boundary's energy": "an error in a change of 0.60 in the logarithm, against a bar of 0.30 and 0.50 for predicting no change"}}, "limits": "Three ordered boundaries stand for a polycrystal's. The sites fill independently, so solutes neither attract nor repel one another, beyond their own images 5 to 10 Å away. Whether the solute would dissolve or precipitate isn't tested. A site is set aside if the boundary rebuilds around it and stays so without the solute. In the small cell one grain can slide about 1 Å towards a solute. Such sites are kept, and their number is rough. A solute with no preference comes out near −0.05 eV, since the sites that are counted can make several monolayers. The boundaries in Ti, hcp Co and Au include twins or other boundaries of low energy, since some that are more general rebuild in the potential. r²SCAN in the DFT code gives hcp Co a fault of −75 mJ/m², against a measured 27 (Korner 1983), and magnetises Pd, which is held nonmagnetic here. The causes are unchecked. A solute with spin starts from one state in each cell, and no lower one is sought. In test cells of non-magnetic metals, of which only Cu's had a grain boundary, other starts lowered none by more than 0.13 eV, except Co in Au (0.7 eV). At the twist boundaries of Ti and hcp Co, the k-mesh lacks some of the cell's symmetry along its long axis, which the DFT code may warn of. The effect wasn't measured.", "values": [{"property": "volume that one dissolved atom adds", "value": -3.011, "unit": "Å³"}, {"property": "free energy of segregation to the boundaries", "value": -0.08, "unit": "eV"}, {"property": "segregation energy at the deepest site that was calculated", "value": -0.16, "unit": "eV"}], "free_energy_of_segregation_eV_by_kelvin": {"400": -0.084, "500": -0.08, "600": -0.079, "700": -0.08, "800": -0.081, "900": -0.084}, "report": "Pd is fcc here, with a = 3.908 Å and a bulk modulus of 184 GPa.\nIn the grain, Cu (in place of one Pd, 12 neighbours at 2.73 Å and the next at 3.91) changes the volume by -3.01 Å³, or -20% of one Pd atom's. The learned potential PET-OMat relaxed that cell, and r²SCAN's forces on it were too small to ask for a further step.\nThe energy to move one Cu from the grain to each site, without vibrations, so that a negative one attracts it. The learned potential PET-OMat picked and first relaxed these sites, and r²SCAN in the DFT code relaxed them further wherever its forces asked for that. A site's number names a place in that clean boundary, and is the same for every solute in this metal. Its count can take in other sites that are nearly alike.\n  Σ5(210) tilt, clean 0.96 J/m² at 0 K:\n    -0.16 eV, counted as 5.9 sites/nm² (interstitial, 11 neighbours at 2.40–3.22 Å and the next at 3.87)\n    -0.15 eV, counted as 11.7 sites/nm² (in place of one Pd, 0.1 Å from site 2, 10 neighbours at 2.40–2.91 Å and the next at 3.70)\n    -0.03 eV, counted as 17.6 sites/nm² (in place of one Pd, 0.1 Å from site 8, with like sites only 2.73 Å apart, 12 neighbours at 2.60–2.83 Å and the next at 3.87)\n  Σ9(221) tilt, clean 0.80 J/m² at 0 K:\n    -0.09 eV, counted as 8.7 sites/nm² (in place of one Pd, 0.0 Å from site 1, with like sites only 2.76 Å apart, 10 neighbours at 2.49–2.75 Å and the next at 3.80)\n    +0.00 eV, counted as 17.5 sites/nm² (in place of one Pd, 0.0 Å from site 8, with like sites only 2.76 Å apart, 12 neighbours at 2.65–2.79 Å and the next at 3.88)\n    +0.03 eV, counted as 8.7 sites/nm² (in place of one Pd, 0.0 Å from site 6, with like sites only 2.76 Å apart, 11 neighbours at 2.66–2.77 Å and the next at 3.85)\n    +0.29 eV, counted as 8.7 sites/nm² (interstitial, with like sites only 2.75 Å apart, 8 neighbours at 2.34–2.54 Å and the next at 3.41)\n  Σ5(100) twist, clean 0.73 J/m² at 0 K:\n    -0.03 eV, counted as 21.0 sites/nm² (in place of one Pd, 0.0 Å from site 3, with like sites only 2.72 Å apart, 12 neighbours at 2.67–2.85 Å and the next at 3.86)\n    +0.04 eV, counted as 21.0 sites/nm² (in place of one Pd, 0.1 Å from site 1, with like sites only 2.55 Å apart, 10 neighbours at 2.48–2.87 Å and the next at 3.60)\n    +0.06 eV, counted as 5.2 sites/nm² (in place of one Pd, 0.0 Å from site 4, 12 neighbours at 2.70–2.75 Å and the next at 3.81)\nTo the three boundaries together, at 750 K and a quarter of a monolayer, the free energy of segregation is -0.08 eV. It would be -0.13 without the vibrations and thermal expansion, which are the learned potential's, on the structures that it relaxed.", "cells": [{"cell": "clean grain", "k_mesh": [6, 6, 6], "energy_eV": -754458.8097940629, "stress_GPa": [[-0.1881, 0.0, 0.0], [0.0, -0.1881, -0.0], [0.0, -0.0, -0.1881]], "total_site_moment_bohr_magnetons": 0.0, "start_made_by": "the ideal lattice", "start_angstrom": {"symbols": ["Pd", "Pd", "Pd", "Pd", "Pd", "Pd", "Pd", "Pd", "Pd", "Pd", "Pd", "Pd", "Pd", "Pd", "Pd", "Pd", "Pd", "Pd", "Pd", "Pd", "Pd", "Pd", "Pd", "Pd", "Pd", "Pd", "Pd", "Pd", "Pd", "Pd", "Pd", "Pd", "Pd", "Pd", "Pd", "Pd", "Pd", "Pd", "Pd", "Pd", "Pd", "Pd", "Pd", "Pd", "Pd", "Pd", "Pd", "Pd", "Pd", "Pd", "Pd", "Pd", "Pd", "Pd", "Pd", "Pd", "Pd", "Pd", "Pd", "Pd", "Pd", "Pd", "Pd", "Pd", "Pd", "Pd", "Pd", "Pd", "Pd", "Pd", "Pd", "Pd", "Pd", "Pd", "Pd", "Pd", "Pd", "Pd", "Pd", "Pd", "Pd", "Pd", "Pd", "Pd", "Pd", "Pd", "Pd", "Pd", "Pd", "Pd", "Pd", "Pd", "Pd", "Pd", "Pd", "Pd", "Pd", "Pd", "Pd", "Pd", "Pd", "Pd", "Pd", "Pd", "Pd", "Pd", "Pd", "Pd"], "cell": [[11.7243, 0.0, 0.0], [0.0, 11.7243, 0.0], [0.0, 0.0, 11.7243]], "positions": [[0.0, 0.0, 0.0], [0.0, 1.95405, 1.95405], [1.95405, 0.0, 1.95405], [1.95405, 1.95405, 0.0], [0.0, 0.0, 3.9081], [0.0, 1.95405, 5.86215], [1.95405, 0.0, 5.86215], [1.95405, 1.95405, 3.9081], [0.0, 0.0, 7.8162], [0.0, 1.95405, 9.77025], [1.95405, 0.0, 9.77025], [1.95405, 1.95405, 7.8162], [0.0, 3.9081, 0.0], [0.0, 5.86215, 1.95405], [1.95405, 3.9081, 1.95405], [1.95405, 5.86215, 0.0], [0.0, 3.9081, 3.9081], [0.0, 5.86215, 5.86215], [1.95405, 3.9081, 5.86215], [1.95405, 5.86215, 3.9081], [0.0, 3.9081, 7.8162], [0.0, 5.86215, 9.77025], [1.95405, 3.9081, 9.77025], [1.95405, 5.86215, 7.8162], [0.0, 7.8162, 0.0], [0.0, 9.77025, 1.95405], [1.95405, 7.8162, 1.95405], [1.95405, 9.77025, 0.0], [0.0, 7.8162, 3.9081], [0.0, 9.77025, 5.86215], [1.95405, 7.8162, 5.86215], [1.95405, 9.77025, 3.9081], [0.0, 7.8162, 7.8162], [0.0, 9.77025, 9.77025], [1.95405, 7.8162, 9.77025], [1.95405, 9.77025, 7.8162], [3.9081, 0.0, 0.0], [3.9081, 1.95405, 1.95405], [5.86215, 0.0, 1.95405], [5.86215, 1.95405, 0.0], [3.9081, 0.0, 3.9081], [3.9081, 1.95405, 5.86215], [5.86215, 0.0, 5.86215], [5.86215, 1.95405, 3.9081], [3.9081, 0.0, 7.8162], [3.9081, 1.95405, 9.77025], [5.86215, 0.0, 9.77025], [5.86215, 1.95405, 7.8162], [3.9081, 3.9081, 0.0], [3.9081, 5.86215, 1.95405], [5.86215, 3.9081, 1.95405], [5.86215, 5.86215, 0.0], [3.9081, 3.9081, 3.9081], [3.9081, 5.86215, 5.86215], [5.86215, 3.9081, 5.86215], [5.86215, 5.86215, 3.9081], [3.9081, 3.9081, 7.8162], [3.9081, 5.86215, 9.77025], [5.86215, 3.9081, 9.77025], [5.86215, 5.86215, 7.8162], [3.9081, 7.8162, 0.0], [3.9081, 9.77025, 1.95405], [5.86215, 7.8162, 1.95405], [5.86215, 9.77025, 0.0], [3.9081, 7.8162, 3.9081], [3.9081, 9.77025, 5.86215], [5.86215, 7.8162, 5.86215], [5.86215, 9.77025, 3.9081], [3.9081, 7.8162, 7.8162], [3.9081, 9.77025, 9.77025], [5.86215, 7.8162, 9.77025], [5.86215, 9.77025, 7.8162], [7.8162, 0.0, 0.0], [7.8162, 1.95405, 1.95405], [9.77025, 0.0, 1.95405], [9.77025, 1.95405, 0.0], [7.8162, 0.0, 3.9081], [7.8162, 1.95405, 5.86215], [9.77025, 0.0, 5.86215], [9.77025, 1.95405, 3.9081], [7.8162, 0.0, 7.8162], [7.8162, 1.95405, 9.77025], [9.77025, 0.0, 9.77025], [9.77025, 1.95405, 7.8162], [7.8162, 3.9081, 0.0], [7.8162, 5.86215, 1.95405], [9.77025, 3.9081, 1.95405], [9.77025, 5.86215, 0.0], [7.8162, 3.9081, 3.9081], [7.8162, 5.86215, 5.86215], [9.77025, 3.9081, 5.86215], [9.77025, 5.86215, 3.9081], [7.8162, 3.9081, 7.8162], [7.8162, 5.86215, 9.77025], [9.77025, 3.9081, 9.77025], [9.77025, 5.86215, 7.8162], [7.8162, 7.8162, 0.0], [7.8162, 9.77025, 1.95405], [9.77025, 7.8162, 1.95405], [9.77025, 9.77025, 0.0], [7.8162, 7.8162, 3.9081], [7.8162, 9.77025, 5.86215], [9.77025, 7.8162, 5.86215], [9.77025, 9.77025, 3.9081], [7.8162, 7.8162, 7.8162], [7.8162, 9.77025, 9.77025], [9.77025, 7.8162, 9.77025], [9.77025, 9.77025, 7.8162]]}, "relaxed_by_dft_angstrom": {"symbols": ["Pd", "Pd", "Pd", "Pd", "Pd", "Pd", "Pd", "Pd", "Pd", "Pd", "Pd", "Pd", "Pd", "Pd", "Pd", "Pd", "Pd", "Pd", "Pd", "Pd", "Pd", "Pd", "Pd", "Pd", "Pd", "Pd", "Pd", "Pd", "Pd", "Pd", "Pd", "Pd", "Pd", "Pd", "Pd", "Pd", "Pd", "Pd", "Pd", "Pd", "Pd", "Pd", "Pd", "Pd", "Pd", "Pd", "Pd", "Pd", "Pd", "Pd", "Pd", "Pd", "Pd", "Pd", "Pd", "Pd", "Pd", "Pd", "Pd", "Pd", "Pd", "Pd", "Pd", "Pd", "Pd", "Pd", "Pd", "Pd", "Pd", "Pd", "Pd", "Pd", "Pd", "Pd", "Pd", "Pd", "Pd", "Pd", "Pd", "Pd", "Pd", "Pd", "Pd", "Pd", "Pd", "Pd", "Pd", "Pd", "Pd", "Pd", "Pd", "Pd", "Pd", "Pd", "Pd", "Pd", "Pd", "Pd", "Pd", "Pd", "Pd", "Pd", "Pd", "Pd", "Pd", "Pd", "Pd", "Pd"], "cell": [[11.7243, 0.0, 0.0], [0.0, 11.7243, 0.0], [0.0, 0.0, 11.7243]], "positions": [[0.0, 0.0, 0.0], [0.0, 1.95405, 1.95405], [1.95405, 0.0, 1.95405], [1.95405, 1.95405, 0.0], [0.0, 0.0, 3.9081], [0.0, 1.95405, 5.86215], [1.95405, 0.0, 5.86215], [1.95405, 1.95405, 3.9081], [0.0, 0.0, 7.8162], [0.0, 1.95405, 9.77025], [1.95405, 0.0, 9.77025], [1.95405, 1.95405, 7.8162], [0.0, 3.9081, 0.0], [0.0, 5.86215, 1.95405], [1.95405, 3.9081, 1.95405], [1.95405, 5.86215, 0.0], [0.0, 3.9081, 3.9081], [0.0, 5.86215, 5.86215], [1.95405, 3.9081, 5.86215], [1.95405, 5.86215, 3.9081], [0.0, 3.9081, 7.8162], [0.0, 5.86215, 9.77025], [1.95405, 3.9081, 9.77025], [1.95405, 5.86215, 7.8162], [0.0, 7.8162, 0.0], [0.0, 9.77025, 1.95405], [1.95405, 7.8162, 1.95405], [1.95405, 9.77025, 0.0], [0.0, 7.8162, 3.9081], [0.0, 9.77025, 5.86215], [1.95405, 7.8162, 5.86215], [1.95405, 9.77025, 3.9081], [0.0, 7.8162, 7.8162], [0.0, 9.77025, 9.77025], [1.95405, 7.8162, 9.77025], [1.95405, 9.77025, 7.8162], [3.9081, 0.0, 0.0], [3.9081, 1.95405, 1.95405], [5.86215, 0.0, 1.95405], [5.86215, 1.95405, 0.0], [3.9081, 0.0, 3.9081], [3.9081, 1.95405, 5.86215], [5.86215, 0.0, 5.86215], [5.86215, 1.95405, 3.9081], [3.9081, 0.0, 7.8162], [3.9081, 1.95405, 9.77025], [5.86215, 0.0, 9.77025], [5.86215, 1.95405, 7.8162], [3.9081, 3.9081, 0.0], [3.9081, 5.86215, 1.95405], [5.86215, 3.9081, 1.95405], [5.86215, 5.86215, 0.0], [3.9081, 3.9081, 3.9081], [3.9081, 5.86215, 5.86215], [5.86215, 3.9081, 5.86215], [5.86215, 5.86215, 3.9081], [3.9081, 3.9081, 7.8162], [3.9081, 5.86215, 9.77025], [5.86215, 3.9081, 9.77025], [5.86215, 5.86215, 7.8162], [3.9081, 7.8162, 0.0], [3.9081, 9.77025, 1.95405], [5.86215, 7.8162, 1.95405], [5.86215, 9.77025, 0.0], [3.9081, 7.8162, 3.9081], [3.9081, 9.77025, 5.86215], [5.86215, 7.8162, 5.86215], [5.86215, 9.77025, 3.9081], [3.9081, 7.8162, 7.8162], [3.9081, 9.77025, 9.77025], [5.86215, 7.8162, 9.77025], [5.86215, 9.77025, 7.8162], [7.8162, 0.0, 0.0], [7.8162, 1.95405, 1.95405], [9.77025, 0.0, 1.95405], [9.77025, 1.95405, 0.0], [7.8162, 0.0, 3.9081], [7.8162, 1.95405, 5.86215], [9.77025, 0.0, 5.86215], [9.77025, 1.95405, 3.9081], [7.8162, 0.0, 7.8162], [7.8162, 1.95405, 9.77025], [9.77025, 0.0, 9.77025], [9.77025, 1.95405, 7.8162], [7.8162, 3.9081, 0.0], [7.8162, 5.86215, 1.95405], [9.77025, 3.9081, 1.95405], [9.77025, 5.86215, 0.0], [7.8162, 3.9081, 3.9081], [7.8162, 5.86215, 5.86215], [9.77025, 3.9081, 5.86215], [9.77025, 5.86215, 3.9081], [7.8162, 3.9081, 7.8162], [7.8162, 5.86215, 9.77025], [9.77025, 3.9081, 9.77025], [9.77025, 5.86215, 7.8162], [7.8162, 7.8162, 0.0], [7.8162, 9.77025, 1.95405], [9.77025, 7.8162, 1.95405], [9.77025, 9.77025, 0.0], [7.8162, 7.8162, 3.9081], [7.8162, 9.77025, 5.86215], [9.77025, 7.8162, 5.86215], [9.77025, 9.77025, 3.9081], [7.8162, 7.8162, 7.8162], [7.8162, 9.77025, 9.77025], [9.77025, 7.8162, 9.77025], [9.77025, 9.77025, 7.8162]]}}, {"cell": "grain with one Cu", "site": "in place of one Pd, 12 neighbours at 2.73 Å and the next at 3.91", "energy_from_the_grain_eV": 0.0, "k_mesh": [6, 6, 6], "energy_eV": -754104.5659429239, "stress_GPa": [[0.1566, -0.0, -0.0], [-0.0, 0.1566, -0.0], [-0.0, -0.0, 0.1566]], "total_site_moment_bohr_magnetons": 0.0, "start_made_by": "relaxation in the learned potential PET-OMat", "start_angstrom": {"symbols": ["Cu", "Pd", "Pd", "Pd", "Pd", "Pd", "Pd", "Pd", "Pd", "Pd", "Pd", "Pd", "Pd", "Pd", "Pd", "Pd", "Pd", "Pd", "Pd", "Pd", "Pd", "Pd", "Pd", "Pd", "Pd", "Pd", "Pd", "Pd", "Pd", "Pd", "Pd", "Pd", "Pd", "Pd", "Pd", "Pd", "Pd", "Pd", "Pd", "Pd", "Pd", "Pd", "Pd", "Pd", "Pd", "Pd", "Pd", "Pd", "Pd", "Pd", "Pd", "Pd", "Pd", "Pd", "Pd", "Pd", "Pd", "Pd", "Pd", "Pd", "Pd", "Pd", "Pd", "Pd", "Pd", "Pd", "Pd", "Pd", "Pd", "Pd", "Pd", "Pd", "Pd", "Pd", "Pd", "Pd", "Pd", "Pd", "Pd", "Pd", "Pd", "Pd", "Pd", "Pd", "Pd", "Pd", "Pd", "Pd", "Pd", "Pd", "Pd", "Pd", "Pd", "Pd", "Pd", "Pd", "Pd", "Pd", "Pd", "Pd", "Pd", "Pd", "Pd", "Pd", "Pd", "Pd", "Pd", "Pd"], "cell": [[11.7243, 0.0, 0.0], [0.0, 11.7243, 0.0], [0.0, 0.0, 11.7243]], "positions": [[0.001141, 0.002503, 0.005775], [0.001141, 1.932988, 1.93626], [1.931626, 0.002503, 1.93626], [1.931626, 1.932988, 0.005775], [0.001141, 0.002503, 3.917224], [0.001141, 1.957332, 5.867925], [1.95597, 0.002503, 5.867925], [1.949482, 1.950843, 3.906127], [0.001141, 0.002503, 7.818626], [0.001141, 1.932988, 9.79959], [1.931626, 0.002503, 9.79959], [1.949482, 1.950843, 7.829723], [0.001141, 3.913952, 0.005775], [0.001141, 5.864653, 1.960603], [1.949482, 3.902855, 1.954115], [1.95597, 5.864653, 0.005775], [0.001141, 3.908698, 3.91197], [0.001141, 5.864653, 5.867925], [1.954294, 3.908056, 5.867925], [1.954294, 5.864653, 3.911328], [0.001141, 3.908698, 7.823881], [0.001141, 5.864653, 9.775247], [1.949482, 3.902855, 9.781735], [1.954294, 5.864653, 7.824522], [0.001141, 7.815354, 0.005775], [0.001141, 9.796319, 1.93626], [1.949482, 7.826451, 1.954115], [1.931626, 9.796319, 0.005775], [0.001141, 7.820609, 3.91197], [0.001141, 9.771975, 5.867925], [1.954294, 7.82125, 5.867925], [1.949482, 9.778463, 3.906127], [0.001141, 7.820609, 7.823881], [0.001141, 9.796319, 9.79959], [1.949482, 7.826451, 9.781735], [1.949482, 9.778463, 7.829723], [3.912591, 0.002503, 0.005775], [3.901493, 1.950843, 1.954115], [5.863291, 0.002503, 1.960603], [5.863291, 1.957332, 0.005775], [3.907336, 0.002503, 3.91197], [3.906694, 1.955656, 5.867925], [5.863291, 0.002503, 5.867925], [5.863291, 1.955656, 3.911328], [3.907336, 0.002503, 7.823881], [3.901493, 1.950843, 9.781735], [5.863291, 0.002503, 9.775247], [5.863291, 1.955656, 7.824522], [3.907336, 3.908698, 0.005775], [3.906694, 5.864653, 1.958928], [5.863291, 3.908056, 1.958928], [5.863291, 5.864653, 0.005775], [3.905787, 3.907149, 3.910421], [3.907987, 5.864653, 5.867925], [5.863291, 3.909349, 5.867925], [5.863291, 5.864653, 3.912621], [3.905787, 3.907149, 7.825429], [3.906694, 5.864653, 9.776922], [5.863291, 3.908056, 9.776922], [5.863291, 5.864653, 7.823229], [3.907336, 7.820609, 0.005775], [3.901493, 9.778463, 1.954115], [5.863291, 7.82125, 1.958928], [5.863291, 9.771975, 0.005775], [3.905787, 7.822158, 3.910421], [3.906694, 9.77365, 5.867925], [5.863291, 7.819957, 5.867925], [5.863291, 9.77365, 3.911328], [3.905787, 7.822158, 7.825429], [3.901493, 9.778463, 9.781735], [5.863291, 7.82125, 9.776922], [5.863291, 9.77365, 7.824522], [7.813992, 0.002503, 0.005775], [7.82509, 1.950843, 1.954115], [9.794957, 0.002503, 1.93626], [9.794957, 1.932988, 0.005775], [7.819247, 0.002503, 3.91197], [7.819889, 1.955656, 5.867925], [9.770613, 0.002503, 5.867925], [9.777101, 1.950843, 3.906127], [7.819247, 0.002503, 7.823881], [7.82509, 1.950843, 9.781735], [9.794957, 0.002503, 9.79959], [9.777101, 1.950843, 7.829723], [7.819247, 3.908698, 0.005775], [7.819889, 5.864653, 1.958928], [9.777101, 3.902855, 1.954115], [9.770613, 5.864653, 0.005775], [7.820796, 3.907149, 3.910421], [7.818596, 5.864653, 5.867925], [9.772288, 3.908056, 5.867925], [9.772288, 5.864653, 3.911328], [7.820796, 3.907149, 7.825429], [7.819889, 5.864653, 9.776922], [9.777101, 3.902855, 9.781735], [9.772288, 5.864653, 7.824522], [7.819247, 7.820609, 0.005775], [7.82509, 9.778463, 1.954115], [9.777101, 7.826451, 1.954115], [9.794957, 9.796319, 0.005775], [7.820796, 7.822158, 3.910421], [7.819889, 9.77365, 5.867925], [9.772288, 7.82125, 5.867925], [9.777101, 9.778463, 3.906127], [7.820796, 7.822158, 7.825429], [7.82509, 9.778463, 9.781735], [9.777101, 7.826451, 9.781735], [9.777101, 9.778463, 7.829723]]}, "relaxed_by_dft_angstrom": {"symbols": ["Cu", "Pd", "Pd", "Pd", "Pd", "Pd", "Pd", "Pd", "Pd", "Pd", "Pd", "Pd", "Pd", "Pd", "Pd", "Pd", "Pd", "Pd", "Pd", "Pd", "Pd", "Pd", "Pd", "Pd", "Pd", "Pd", "Pd", "Pd", "Pd", "Pd", "Pd", "Pd", "Pd", "Pd", "Pd", "Pd", "Pd", "Pd", "Pd", "Pd", "Pd", "Pd", "Pd", "Pd", "Pd", "Pd", "Pd", "Pd", "Pd", "Pd", "Pd", "Pd", "Pd", "Pd", "Pd", "Pd", "Pd", "Pd", "Pd", "Pd", "Pd", "Pd", "Pd", "Pd", "Pd", "Pd", "Pd", "Pd", "Pd", "Pd", "Pd", "Pd", "Pd", "Pd", "Pd", "Pd", "Pd", "Pd", "Pd", "Pd", "Pd", "Pd", "Pd", "Pd", "Pd", "Pd", "Pd", "Pd", "Pd", "Pd", "Pd", "Pd", "Pd", "Pd", "Pd", "Pd", "Pd", "Pd", "Pd", "Pd", "Pd", "Pd", "Pd", "Pd", "Pd", "Pd", "Pd", "Pd"], "cell": [[11.7243, 0.0, 0.0], [0.0, 11.7243, 0.0], [0.0, 0.0, 11.7243]], "positions": [[0.001141, 0.002503, 0.005775], [0.001141, 1.932988, 1.93626], [1.931626, 0.002503, 1.93626], [1.931626, 1.932988, 0.005775], [0.001141, 0.002503, 3.917224], [0.001141, 1.957331, 5.867925], [1.95597, 0.002503, 5.867925], [1.949481, 1.950843, 3.906127], [0.001141, 0.002503, 7.818626], [0.001141, 1.932988, 9.79959], [1.931626, 0.002503, 9.79959], [1.949481, 1.950843, 7.829723], [0.001141, 3.913952, 0.005775], [0.001141, 5.864653, 1.960603], [1.949481, 3.902855, 1.954115], [1.95597, 5.864653, 0.005775], [0.001141, 3.908698, 3.91197], [0.001141, 5.864653, 5.867925], [1.954294, 3.908056, 5.867925], [1.954294, 5.864653, 3.911328], [0.001141, 3.908698, 7.823881], [0.001141, 5.864653, 9.775247], [1.949481, 3.902855, 9.781735], [1.954294, 5.864653, 7.824522], [0.001141, 7.815354, 0.005775], [0.001141, 9.796318, 1.93626], [1.949481, 7.826451, 1.954115], [1.931626, 9.796318, 0.005775], [0.001141, 7.820609, 3.91197], [0.001141, 9.771975, 5.867925], [1.954294, 7.82125, 5.867925], [1.949481, 9.778463, 3.906127], [0.001141, 7.820609, 7.823881], [0.001141, 9.796318, 9.79959], [1.949481, 7.826451, 9.781735], [1.949481, 9.778463, 7.829723], [3.91259, 0.002503, 0.005775], [3.901493, 1.950843, 1.954115], [5.863291, 0.002503, 1.960603], [5.863291, 1.957331, 0.005775], [3.907336, 0.002503, 3.91197], [3.906694, 1.955656, 5.867925], [5.863291, 0.002503, 5.867925], [5.863291, 1.955656, 3.911328], [3.907336, 0.002503, 7.823881], [3.901493, 1.950843, 9.781735], [5.863291, 0.002503, 9.775247], [5.863291, 1.955656, 7.824522], [3.907336, 3.908698, 0.005775], [3.906694, 5.864653, 1.958928], [5.863291, 3.908056, 1.958928], [5.863291, 5.864653, 0.005775], [3.905787, 3.907149, 3.910421], [3.907987, 5.864653, 5.867925], [5.863291, 3.909349, 5.867925], [5.863291, 5.864653, 3.912621], [3.905787, 3.907149, 7.825429], [3.906694, 5.864653, 9.776922], [5.863291, 3.908056, 9.776922], [5.863291, 5.864653, 7.823229], [3.907336, 7.820609, 0.005775], [3.901493, 9.778463, 1.954115], [5.863291, 7.82125, 1.958928], [5.863291, 9.771975, 0.005775], [3.905787, 7.822157, 3.910421], [3.906694, 9.77365, 5.867925], [5.863291, 7.819957, 5.867925], [5.863291, 9.77365, 3.911328], [3.905787, 7.822157, 7.825429], [3.901493, 9.778463, 9.781735], [5.863291, 7.82125, 9.776922], [5.863291, 9.77365, 7.824522], [7.813992, 0.002503, 0.005775], [7.825089, 1.950843, 1.954115], [9.794957, 0.002503, 1.93626], [9.794957, 1.932988, 0.005775], [7.819247, 0.002503, 3.91197], [7.819888, 1.955656, 5.867925], [9.770613, 0.002503, 5.867925], [9.777101, 1.950843, 3.906127], [7.819247, 0.002503, 7.823881], [7.825089, 1.950843, 9.781735], [9.794957, 0.002503, 9.79959], [9.777101, 1.950843, 7.829723], [7.819247, 3.908698, 0.005775], [7.819888, 5.864653, 1.958928], [9.777101, 3.902855, 1.954115], [9.770613, 5.864653, 0.005775], [7.820796, 3.907149, 3.910421], [7.818595, 5.864653, 5.867925], [9.772288, 3.908056, 5.867925], [9.772288, 5.864653, 3.911328], [7.820796, 3.907149, 7.825429], [7.819888, 5.864653, 9.776922], [9.777101, 3.902855, 9.781735], [9.772288, 5.864653, 7.824522], [7.819247, 7.820609, 0.005775], [7.825089, 9.778463, 1.954115], [9.777101, 7.826451, 1.954115], [9.794957, 9.796318, 0.005775], [7.820796, 7.822157, 3.910421], [7.819888, 9.77365, 5.867925], [9.772288, 7.82125, 5.867925], [9.777101, 9.778463, 3.906127], [7.820796, 7.822157, 7.825429], [7.825089, 9.778463, 9.781735], [9.777101, 7.826451, 9.781735], [9.777101, 9.778463, 7.829723]]}}, {"cell": "clean Σ5(210) tilt boundary", "k_mesh": [4, 4, 2], "energy_eV": -614736.0621304845, "stress_GPa": [[2.4553, -0.009, 0.0613], [-0.009, 2.2455, 0.0176], [0.0613, 0.0176, -0.5007]], "total_site_moment_bohr_magnetons": 0.0, "start_made_by": "relaxation in the learned potential PET-OMat", "start_angstrom": {"symbols": ["Pd", "Pd", "Pd", "Pd", "Pd", "Pd", "Pd", "Pd", "Pd", "Pd", "Pd", "Pd", "Pd", "Pd", "Pd", "Pd", "Pd", "Pd", "Pd", "Pd", "Pd", "Pd", "Pd", "Pd", "Pd", "Pd", "Pd", "Pd", "Pd", "Pd", "Pd", "Pd", "Pd", "Pd", "Pd", "Pd", "Pd", "Pd", "Pd", "Pd", "Pd", "Pd", "Pd", "Pd", "Pd", "Pd", "Pd", "Pd", "Pd", "Pd", "Pd", "Pd", "Pd", "Pd", "Pd", "Pd", "Pd", "Pd", "Pd", "Pd", "Pd", "Pd", "Pd", "Pd", "Pd", "Pd", "Pd", "Pd", "Pd", "Pd", "Pd", "Pd", "Pd", "Pd", "Pd", "Pd", "Pd", "Pd", "Pd", "Pd", "Pd", "Pd", "Pd", "Pd", "Pd", "Pd", "Pd", "Pd"], "cell": [[7.8162, 0.0, 0.0], [0.0, 8.738777, 0.0], [-1.921483, 1.092347, 19.982565]], "positions": [[0.003328, 1.117722, 15.437052], [1.962753, 2.862383, 16.657819], [0.008077, 4.580934, 17.268816], [0.009167, 1.916829, 18.228467], [1.964155, 3.718393, 19.146506], [5.872721, 1.090583, 19.993841], [1.932519, 1.739813, 0.858611], [3.887507, 3.541377, 1.77665], [3.888597, 0.877273, 2.736301], [1.933921, 2.595823, 3.347298], [1.939297, 8.709873, 4.568064], [1.952086, 2.765202, 14.203869], [3.906492, 4.481781, 13.620165], [-0.002989, 1.815455, 12.638717], [1.949822, 3.610019, 11.7161], [1.949211, 0.979267, 10.899016], [-0.005713, 2.729103, 10.002558], [1.947464, 4.47894, 9.1061], [1.946852, 1.848188, 8.289016], [3.899663, 3.642751, 7.3664], [-0.009818, 0.976425, 6.384951], [1.944588, 2.693004, 5.801248], [1.957378, 5.48711, 15.437052], [3.916803, 7.231772, 16.657819], [1.962127, 8.950322, 17.268816], [1.963217, 6.286218, 18.228467], [3.918205, 8.087782, 19.146506], [0.010571, 5.459971, 19.993841], [3.886569, 6.109202, 0.858611], [5.841557, 7.910766, 1.77665], [5.842647, 5.246661, 2.736301], [3.887971, 6.965212, 3.347298], [3.893347, 4.340485, 4.568064], [3.906136, 7.134591, 14.203869], [5.860542, 8.85117, 13.620165], [1.951061, 6.184844, 12.638717], [3.903872, 7.979407, 11.7161], [3.903261, 5.348656, 10.899016], [1.948337, 7.098492, 10.002558], [3.901514, 8.848328, 9.1061], [3.900902, 6.217576, 8.289016], [5.853713, 8.01214, 7.3664], [1.944232, 5.345814, 6.384951], [3.898638, 7.062393, 5.801248], [3.911428, 1.117722, 15.437052], [5.870853, 2.862383, 16.657819], [3.916177, 4.580934, 17.268816], [3.917267, 1.916829, 18.228467], [5.872255, 3.718393, 19.146506], [1.964621, 1.090583, 19.993841], [5.840619, 1.739813, 0.858611], [-0.020593, 3.541377, 1.77665], [-0.019503, 0.877273, 2.736301], [5.842021, 2.595823, 3.347298], [5.847397, 8.709873, 4.568064], [5.860186, 2.765202, 14.203869], [-0.001608, 4.481781, 13.620165], [3.905111, 1.815455, 12.638717], [5.857922, 3.610019, 11.7161], [5.857311, 0.979267, 10.899016], [3.902387, 2.729103, 10.002558], [5.855564, 4.47894, 9.1061], [5.854952, 1.848188, 8.289016], [-0.008437, 3.642751, 7.3664], [3.898282, 0.976425, 6.384951], [5.852688, 2.693004, 5.801248], [5.865478, 5.48711, 15.437052], [0.008703, 7.231772, 16.657819], [5.870227, 8.950322, 17.268816], [5.871317, 6.286218, 18.228467], [0.010105, 8.087782, 19.146506], [3.918671, 5.459971, 19.993841], [-0.021531, 6.109202, 0.858611], [1.933457, 7.910766, 1.77665], [1.934547, 5.246661, 2.736301], [-0.020129, 6.965212, 3.347298], [-0.014753, 4.340485, 4.568064], [-0.001964, 7.134591, 14.203869], [1.952442, 8.85117, 13.620165], [5.859161, 6.184844, 12.638717], [-0.004228, 7.979407, 11.7161], [-0.004839, 5.348656, 10.899016], [5.856437, 7.098492, 10.002558], [-0.006586, 8.848328, 9.1061], [-0.007198, 6.217576, 8.289016], [1.945613, 8.01214, 7.3664], [5.852332, 5.345814, 6.384951], [-0.009462, 7.062393, 5.801248]]}, "relaxed_by_dft_angstrom": {"symbols": ["Pd", "Pd", "Pd", "Pd", "Pd", "Pd", "Pd", "Pd", "Pd", "Pd", "Pd", "Pd", "Pd", "Pd", "Pd", "Pd", "Pd", "Pd", "Pd", "Pd", "Pd", "Pd", "Pd", "Pd", "Pd", "Pd", "Pd", "Pd", "Pd", "Pd", "Pd", "Pd", "Pd", "Pd", "Pd", "Pd", "Pd", "Pd", "Pd", "Pd", "Pd", "Pd", "Pd", "Pd", "Pd", "Pd", "Pd", "Pd", "Pd", "Pd", "Pd", "Pd", "Pd", "Pd", "Pd", "Pd", "Pd", "Pd", "Pd", "Pd", "Pd", "Pd", "Pd", "Pd", "Pd", "Pd", "Pd", "Pd", "Pd", "Pd", "Pd", "Pd", "Pd", "Pd", "Pd", "Pd", "Pd", "Pd", "Pd", "Pd", "Pd", "Pd", "Pd", "Pd", "Pd", "Pd", "Pd", "Pd"], "cell": [[7.8162, 0.0, 0.0], [0.0, 8.738777, 0.0], [-1.921483, 1.092347, 19.982565]], "positions": [[0.003328, 1.117722, 15.437052], [1.962753, 2.862383, 16.657819], [0.008077, 4.580934, 17.268816], [0.009167, 1.916829, 18.228467], [1.964155, 3.718393, 19.146506], [5.872721, 1.090583, 19.993841], [1.932519, 1.739813, 0.858611], [3.887507, 3.541377, 1.77665], [3.888597, 0.877273, 2.736301], [1.933921, 2.595823, 3.347298], [1.939297, 8.709873, 4.568064], [1.952086, 2.765202, 14.203869], [3.906492, 4.481781, 13.620165], [-0.002989, 1.815455, 12.638717], [1.949822, 3.610019, 11.7161], [1.949211, 0.979267, 10.899016], [-0.005713, 2.729103, 10.002558], [1.947464, 4.47894, 9.1061], [1.946852, 1.848188, 8.289016], [3.899663, 3.642751, 7.3664], [-0.009818, 0.976425, 6.384951], [1.944588, 2.693004, 5.801248], [1.957378, 5.48711, 15.437052], [3.916803, 7.231772, 16.657819], [1.962127, 8.950322, 17.268816], [1.963217, 6.286218, 18.228467], [3.918205, 8.087782, 19.146506], [0.010571, 5.459971, 19.993841], [3.886569, 6.109202, 0.858611], [5.841557, 7.910766, 1.77665], [5.842647, 5.246661, 2.736301], [3.887971, 6.965212, 3.347298], [3.893347, 4.340485, 4.568064], [3.906136, 7.134591, 14.203869], [5.860542, 8.85117, 13.620165], [1.951061, 6.184844, 12.638717], [3.903872, 7.979407, 11.7161], [3.903261, 5.348656, 10.899016], [1.948337, 7.098492, 10.002558], [3.901514, 8.848328, 9.1061], [3.900902, 6.217576, 8.289016], [5.853713, 8.01214, 7.3664], [1.944232, 5.345814, 6.384951], [3.898638, 7.062393, 5.801248], [3.911428, 1.117722, 15.437052], [5.870853, 2.862383, 16.657819], [3.916177, 4.580934, 17.268816], [3.917267, 1.916829, 18.228467], [5.872255, 3.718393, 19.146506], [1.964621, 1.090583, 19.993841], [5.840619, 1.739813, 0.858611], [-0.020593, 3.541377, 1.77665], [-0.019503, 0.877273, 2.736301], [5.842021, 2.595823, 3.347298], [5.847397, 8.709873, 4.568064], [5.860186, 2.765202, 14.203869], [-0.001608, 4.481781, 13.620165], [3.905111, 1.815455, 12.638717], [5.857922, 3.610019, 11.7161], [5.857311, 0.979267, 10.899016], [3.902387, 2.729103, 10.002558], [5.855564, 4.47894, 9.1061], [5.854952, 1.848188, 8.289016], [-0.008437, 3.642751, 7.3664], [3.898282, 0.976425, 6.384951], [5.852688, 2.693004, 5.801248], [5.865478, 5.48711, 15.437052], [0.008703, 7.231772, 16.657819], [5.870227, 8.950322, 17.268816], [5.871317, 6.286218, 18.228467], [0.010105, 8.087782, 19.146506], [3.918671, 5.459971, 19.993841], [-0.021531, 6.109202, 0.858611], [1.933457, 7.910766, 1.77665], [1.934547, 5.246661, 2.736301], [-0.020129, 6.965212, 3.347298], [-0.014753, 4.340485, 4.568064], [-0.001964, 7.134591, 14.203869], [1.952442, 8.85117, 13.620165], [5.859161, 6.184844, 12.638717], [-0.004228, 7.979407, 11.7161], [-0.004839, 5.348656, 10.899016], [5.856437, 7.098492, 10.002558], [-0.006586, 8.848328, 9.1061], [-0.007198, 6.217576, 8.289016], [1.945613, 8.01214, 7.3664], [5.852332, 5.345814, 6.384951], [-0.009462, 7.062393, 5.801248]]}}, {"cell": "Σ5(210) tilt boundary with one Cu", "site": "interstitial, 11 neighbours at 2.40–3.22 Å and the next at 3.87", "energy_from_the_grain_eV": -0.16, "k_mesh": [4, 4, 2], "energy_eV": -621367.6744890728, "stress_GPa": [[1.1362, -0.0075, 0.0666], [-0.0075, 1.0304, -0.0123], [0.0666, -0.0123, -1.7833]], "total_site_moment_bohr_magnetons": 0.0, "start_made_by": "relaxation in the learned potential PET-OMat", "start_angstrom": {"symbols": ["Pd", "Pd", "Pd", "Pd", "Pd", "Pd", "Pd", "Pd", "Pd", "Pd", "Pd", "Pd", "Pd", "Pd", "Pd", "Pd", "Pd", "Pd", "Pd", "Pd", "Pd", "Pd", "Pd", "Pd", "Pd", "Pd", "Pd", "Pd", "Pd", "Pd", "Pd", "Pd", "Pd", "Pd", "Pd", "Pd", "Pd", "Pd", "Pd", "Pd", "Pd", "Pd", "Pd", "Pd", "Pd", "Pd", "Pd", "Pd", "Pd", "Pd", "Pd", "Pd", "Pd", "Pd", "Pd", "Pd", "Pd", "Pd", "Pd", "Pd", "Pd", "Pd", "Pd", "Pd", "Pd", "Pd", "Pd", "Pd", "Pd", "Pd", "Pd", "Pd", "Pd", "Pd", "Pd", "Pd", "Pd", "Pd", "Pd", "Pd", "Pd", "Pd", "Pd", "Pd", "Pd", "Pd", "Pd", "Pd", "Cu"], "cell": [[7.8162, 0.0, 0.0], [0.0, 8.738777, 0.0], [-1.921483, 1.092347, 19.982565]], "positions": [[-0.020481, 1.042161, 15.440534], [1.963968, 2.805273, 16.663692], [0.008452, 4.513577, 17.289833], [0.036588, 1.891291, 18.284539], [1.965251, 3.660836, 19.173225], [5.875255, 1.070608, 20.106775], [1.937362, 1.705678, 0.899301], [3.888527, 3.498387, 1.793709], [3.889746, 0.845916, 2.781979], [1.937245, 2.568467, 3.367398], [1.943934, 8.713571, 4.586291], [1.953348, 2.781783, 14.210368], [3.907157, 4.494123, 13.599873], [0.022634, 1.874551, 12.595384], [1.952426, 3.640568, 11.700985], [1.951747, 1.027879, 10.849576], [-0.001326, 2.787985, 9.97388], [1.949486, 4.534195, 9.096145], [1.948941, 1.910492, 8.266536], [3.901445, 3.714323, 7.3574], [-0.009368, 1.049385, 6.356078], [1.945824, 2.769924, 5.804509], [1.959222, 5.409426, 15.441152], [3.809221, 7.154651, 16.707677], [1.962759, 8.937289, 17.32075], [1.962977, 6.204302, 18.302623], [3.892333, 8.040654, 19.20882], [-0.000327, 5.407271, 20.013053], [3.888709, 6.058743, 0.904121], [5.836507, 7.876499, 1.82717], [5.846448, 5.209005, 2.743953], [3.889883, 6.922743, 3.380504], [3.893629, 4.353668, 4.569806], [3.813183, 7.138307, 14.179671], [5.861278, 8.931013, 13.329122], [1.954098, 6.190546, 12.586912], [3.882366, 8.014704, 11.674382], [3.918807, 5.383428, 10.892482], [1.950484, 7.139677, 9.977843], [3.90024, 8.904077, 9.074057], [3.908681, 6.271076, 8.294999], [5.857975, 8.074251, 7.369436], [1.945914, 5.417873, 6.376845], [3.900181, 7.130177, 5.822097], [3.93778, 1.043115, 15.440974], [5.871583, 2.753982, 16.677681], [3.917509, 4.512953, 17.291193], [3.892243, 1.890145, 18.284067], [5.874176, 3.667432, 19.159732], [1.966144, 1.052234, 20.059787], [5.839559, 1.705277, 0.897003], [-0.018856, 3.498886, 1.794334], [-0.017298, 0.846762, 2.794956], [5.84149, 2.566149, 3.36333], [5.846261, 8.713101, 4.587146], [5.862066, 2.738575, 14.202026], [0.002055, 4.493794, 13.599104], [3.883303, 1.874801, 12.59536], [5.860489, 3.645016, 11.717099], [5.859459, 1.046169, 10.804068], [3.903241, 2.787871, 9.973392], [5.858844, 4.531194, 9.098614], [5.857692, 1.912174, 8.253939], [-0.00608, 3.713535, 7.357006], [3.901534, 1.050555, 6.360716], [5.853954, 2.776109, 5.798306], [5.866943, 5.268903, 15.439633], [0.114114, 7.156832, 16.706462], [5.872465, 8.950995, 17.567615], [5.872073, 6.241962, 18.214037], [0.039093, 8.040641, 19.20896], [3.932704, 5.407202, 20.013081], [-0.020037, 6.068499, 0.872337], [1.941638, 7.875692, 1.827399], [1.934098, 5.209933, 2.743203], [-0.01894, 6.923019, 3.363929], [-0.011544, 4.3546, 4.56966], [0.097156, 7.136499, 14.178858], [1.95473, 8.913396, 13.569145], [5.861813, 6.222763, 12.669229], [0.022691, 8.014946, 11.675131], [-0.014621, 5.384057, 10.89181], [5.859941, 7.146749, 10.006271], [-0.000296, 8.904943, 9.074598], [-0.009752, 6.272132, 8.290381], [1.945307, 8.076011, 7.362105], [5.854318, 5.418569, 6.375889], [-0.008997, 7.12799, 5.809789], [5.866035, 7.816116, 15.453263]]}, "relaxed_by_dft_angstrom": {"symbols": ["Pd", "Pd", "Pd", "Pd", "Pd", "Pd", "Pd", "Pd", "Pd", "Pd", "Pd", "Pd", "Pd", "Pd", "Pd", "Pd", "Pd", "Pd", "Pd", "Pd", "Pd", "Pd", "Pd", "Pd", "Pd", "Pd", "Pd", "Pd", "Pd", "Pd", "Pd", "Pd", "Pd", "Pd", "Pd", "Pd", "Pd", "Pd", "Pd", "Pd", "Pd", "Pd", "Pd", "Pd", "Pd", "Pd", "Pd", "Pd", "Pd", "Pd", "Pd", "Pd", "Pd", "Pd", "Pd", "Pd", "Pd", "Pd", "Pd", "Pd", "Pd", "Pd", "Pd", "Pd", "Pd", "Pd", "Pd", "Pd", "Pd", "Pd", "Pd", "Pd", "Pd", "Pd", "Pd", "Pd", "Pd", "Pd", "Pd", "Pd", "Pd", "Pd", "Pd", "Pd", "Pd", "Pd", "Pd", "Pd", "Cu"], "cell": [[7.8162, 0.0, 0.0], [0.0, 8.738777, 0.0], [-1.921483, 1.092347, 19.982565]], "positions": [[-0.030875, 1.04705, 15.440926], [1.963957, 2.799611, 16.66408], [0.009737, 4.506962, 17.286086], [0.036925, 1.888162, 18.286982], [1.964775, 3.662271, 19.169114], [5.874503, 1.069074, 20.109249], [1.939106, 1.704041, 0.899782], [3.888441, 3.497218, 1.793044], [3.890598, 0.846844, 2.797266], [1.935661, 2.569288, 3.365384], [1.944339, 8.711273, 4.58541], [1.953135, 2.779491, 14.206304], [3.904896, 4.488999, 13.609398], [0.02377, 1.868948, 12.593713], [1.951933, 3.637341, 11.700489], [1.951376, 1.021528, 10.848807], [0.000214, 2.787233, 9.974682], [1.949418, 4.542259, 9.093758], [1.949115, 1.920016, 8.266792], [3.903618, 3.719462, 7.359853], [-0.006891, 1.047555, 6.344754], [1.946985, 2.77088, 5.807658], [1.958505, 5.408188, 15.442229], [3.822306, 7.154234, 16.707032], [1.962388, 8.933027, 17.312816], [1.962669, 6.20555, 18.293069], [3.889607, 8.04273, 19.209916], [0.001154, 5.406096, 20.010366], [3.887675, 6.056112, 0.901777], [5.835542, 7.877361, 1.829463], [5.846369, 5.208402, 2.747198], [3.889168, 6.919911, 3.379147], [3.895465, 4.352743, 4.566061], [3.825845, 7.139579, 14.177256], [5.861186, 8.930854, 13.328458], [1.954092, 6.187847, 12.596363], [3.880028, 8.012273, 11.67049], [3.916378, 5.37642, 10.897552], [1.950192, 7.138208, 9.981501], [3.899292, 8.913401, 9.06915], [3.908484, 6.279102, 8.298792], [5.858733, 8.079873, 7.373182], [1.947585, 5.416256, 6.36594], [3.903531, 7.130644, 5.82552], [3.947378, 1.046434, 15.440772], [5.871112, 2.757446, 16.677629], [3.915393, 4.506872, 17.287877], [3.891141, 1.887328, 18.286929], [5.873293, 3.664725, 19.158515], [1.965523, 1.053149, 20.064406], [5.836647, 1.703748, 0.898131], [-0.018574, 3.4996, 1.789687], [-0.017058, 0.847771, 2.804271], [5.84357, 2.568678, 3.361429], [5.848037, 8.712372, 4.587507], [5.861782, 2.745589, 14.196086], [0.003617, 4.488666, 13.608688], [3.881728, 1.869568, 12.593613], [5.860285, 3.638293, 11.714006], [5.859042, 1.039055, 10.804036], [3.900996, 2.787329, 9.974395], [5.85884, 4.540289, 9.099567], [5.857892, 1.921785, 8.258256], [-0.007069, 3.71946, 7.359411], [3.900781, 1.049439, 6.348532], [5.856054, 2.771119, 5.802306], [5.866102, 5.280581, 15.441701], [0.101572, 7.155457, 16.70509], [5.871747, 8.951856, 17.566555], [5.871876, 6.241597, 18.216963], [0.040531, 8.042725, 19.209321], [3.929608, 5.406121, 20.010451], [-0.020541, 6.067793, 0.871067], [1.94261, 7.87688, 1.829205], [1.934446, 5.208304, 2.747034], [-0.018441, 6.92153, 3.361925], [-0.011447, 4.35461, 4.566464], [0.084466, 7.138014, 14.17559], [1.954389, 8.91067, 13.582243], [5.861391, 6.21835, 12.66554], [0.023923, 8.01236, 11.670886], [-0.012784, 5.376806, 10.897229], [5.85963, 7.146612, 10.008157], [0.000444, 8.914027, 9.069893], [-0.008991, 6.280098, 8.294272], [1.945886, 8.079593, 7.364245], [5.854755, 5.414797, 6.365434], [-0.008486, 7.12752, 5.813442], [5.866785, 7.823296, 15.452536]]}}, {"cell": "Σ5(210) tilt boundary with one Cu", "site": "in place of one Pd, 0.1 Å from site 2, 10 neighbours at 2.40–2.91 Å and the next at 3.70", "energy_from_the_grain_eV": -0.153, "k_mesh": [4, 4, 2], "energy_eV": -614381.9628024495, "stress_GPa": [[2.8211, -0.0088, 0.057], [-0.0088, 2.6862, -0.0096], [0.057, -0.0096, 0.2377]], "total_site_moment_bohr_magnetons": 0.0, "start_made_by": "relaxation in the learned potential PET-OMat", "start_angstrom": {"symbols": ["Pd", "Pd", "Pd", "Pd", "Pd", "Pd", "Pd", "Pd", "Pd", "Pd", "Pd", "Pd", "Pd", "Pd", "Pd", "Pd", "Pd", "Pd", "Pd", "Pd", "Pd", "Pd", "Pd", "Pd", "Pd", "Pd", "Pd", "Pd", "Pd", "Pd", "Pd", "Pd", "Pd", "Pd", "Pd", "Pd", "Pd", "Pd", "Pd", "Pd", "Pd", "Pd", "Pd", "Pd", "Pd", "Pd", "Pd", "Pd", "Pd", "Pd", "Pd", "Pd", "Pd", "Pd", "Pd", "Pd", "Pd", "Pd", "Pd", "Pd", "Pd", "Pd", "Pd", "Pd", "Pd", "Pd", "Pd", "Cu", "Pd", "Pd", "Pd", "Pd", "Pd", "Pd", "Pd", "Pd", "Pd", "Pd", "Pd", "Pd", "Pd", "Pd", "Pd", "Pd", "Pd", "Pd", "Pd", "Pd"], "cell": [[7.8162, 0.0, 0.0], [0.0, 8.738777, 0.0], [-1.921483, 1.092347, 19.982565]], "positions": [[0.003357, 1.057575, 15.449017], [1.955313, 2.917827, 16.662381], [0.005707, 4.667359, 17.246728], [0.008108, 1.986126, 18.2257], [1.959716, 3.795373, 19.141953], [5.87618, 1.15212, 19.974085], [1.931667, 1.802786, 0.85577], [3.885444, 3.603018, 1.775907], [3.887868, 0.931149, 2.72977], [1.933582, 2.648891, 3.348616], [1.939207, 8.71593, 4.568095], [1.943508, 2.714097, 14.215448], [3.906042, 4.43299, 13.643817], [-0.002874, 1.775293, 12.652077], [1.949302, 3.571965, 11.732436], [1.946529, 0.934087, 10.918298], [-0.004472, 2.685367, 10.014422], [1.949717, 4.434544, 9.118352], [1.947617, 1.801912, 8.301008], [3.900842, 3.595712, 7.373398], [-0.008598, 0.926814, 6.405302], [1.944359, 2.644739, 5.806241], [1.945889, 5.518679, 15.457656], [3.914801, 7.293854, 16.646771], [1.931216, 8.989573, 17.250256], [1.938249, 6.36222, 18.195052], [3.917521, 8.149538, 19.123676], [0.010071, 5.524902, 19.986934], [3.881394, 6.17017, 0.83968], [5.840727, 7.967977, 1.758334], [5.841967, 5.302442, 2.730489], [3.889346, 7.018917, 3.339216], [3.894391, 4.347241, 4.572296], [3.905887, 7.079489, 14.203805], [5.857811, 8.800579, 13.644394], [1.932891, 6.145121, 12.664612], [3.905064, 7.93541, 11.728475], [3.904249, 5.30847, 10.921047], [1.945088, 7.05267, 10.020791], [3.902631, 8.802113, 9.121889], [3.901808, 6.174646, 8.299951], [5.855127, 7.964167, 7.37425], [1.945244, 5.298907, 6.398865], [3.899615, 7.015394, 5.800399], [3.910254, 1.127985, 15.453714], [5.875911, 2.915106, 16.661898], [3.915479, 4.648302, 17.273565], [3.916098, 1.983355, 18.223479], [5.875577, 3.795557, 19.141064], [1.960558, 1.152536, 19.974671], [5.840773, 1.803775, 0.850055], [-0.019873, 3.602838, 1.776005], [-0.020234, 0.931433, 2.729731], [5.841048, 2.648361, 3.345767], [5.847327, 8.716969, 4.568237], [5.868244, 2.715339, 14.214922], [-0.001192, 4.453406, 13.6625], [3.90569, 1.773558, 12.651973], [5.860053, 3.571978, 11.732114], [5.861794, 0.934466, 10.918255], [3.90322, 2.685096, 10.016882], [5.855251, 4.434565, 9.118696], [5.855921, 1.80219, 8.300866], [-0.008077, 3.595847, 7.373677], [3.8983, 0.927502, 6.402243], [5.854147, 2.642903, 5.804802], [5.874175, 5.517734, 15.456979], [0.008408, 7.270629, 16.713995], [5.898704, 8.987974, 17.250149], [5.893599, 6.363087, 18.195063], [0.009452, 8.145464, 19.106822], [3.918279, 5.527549, 19.987436], [-0.017275, 6.169952, 0.839336], [1.932925, 7.967913, 1.764172], [1.933854, 5.303965, 2.737545], [-0.022946, 7.019008, 3.337751], [-0.016214, 4.347277, 4.572369], [-0.001241, 7.106856, 14.313199], [1.955542, 8.800379, 13.641975], [5.878125, 6.144837, 12.665326], [-0.003671, 7.931835, 11.756426], [-0.004094, 5.303259, 10.913094], [5.861678, 7.052795, 10.020945], [-0.005609, 8.800301, 9.127107], [-0.006405, 6.173262, 8.295503], [1.945805, 7.963747, 7.3741], [5.852764, 5.298313, 6.399253], [-0.008953, 7.015475, 5.798142]]}, "relaxed_by_dft_angstrom": {"symbols": ["Pd", "Pd", "Pd", "Pd", "Pd", "Pd", "Pd", "Pd", "Pd", "Pd", "Pd", "Pd", "Pd", "Pd", "Pd", "Pd", "Pd", "Pd", "Pd", "Pd", "Pd", "Pd", "Pd", "Pd", "Pd", "Pd", "Pd", "Pd", "Pd", "Pd", "Pd", "Pd", "Pd", "Pd", "Pd", "Pd", "Pd", "Pd", "Pd", "Pd", "Pd", "Pd", "Pd", "Pd", "Pd", "Pd", "Pd", "Pd", "Pd", "Pd", "Pd", "Pd", "Pd", "Pd", "Pd", "Pd", "Pd", "Pd", "Pd", "Pd", "Pd", "Pd", "Pd", "Pd", "Pd", "Pd", "Pd", "Cu", "Pd", "Pd", "Pd", "Pd", "Pd", "Pd", "Pd", "Pd", "Pd", "Pd", "Pd", "Pd", "Pd", "Pd", "Pd", "Pd", "Pd", "Pd", "Pd", "Pd"], "cell": [[7.8162, 0.0, 0.0], [0.0, 8.738777, 0.0], [-1.921483, 1.092347, 19.982565]], "positions": [[0.002118, 1.0641, 15.44828], [1.958137, 2.915348, 16.663027], [0.00682, 4.667787, 17.239339], [0.008435, 1.987952, 18.223964], [1.958496, 3.798036, 19.140598], [5.876415, 1.152677, 19.972116], [1.932006, 1.803272, 0.856376], [3.884225, 3.603364, 1.777158], [3.888821, 0.929119, 2.736369], [1.933291, 2.64502, 3.34878], [1.93973, 8.71356, 4.567396], [1.94737, 2.713963, 14.209974], [3.905682, 4.433875, 13.643425], [-0.00307, 1.766578, 12.653489], [1.945956, 3.56524, 11.726313], [1.944638, 0.925653, 10.920493], [-0.005254, 2.686392, 10.013979], [1.947669, 4.443937, 9.113995], [1.946823, 1.809158, 8.303341], [3.901314, 3.6032, 7.375555], [-0.008594, 0.931156, 6.392427], [1.947, 2.647895, 5.811406], [1.947335, 5.516689, 15.462247], [3.915967, 7.290457, 16.648575], [1.924675, 8.982901, 17.239487], [1.936087, 6.364292, 18.195493], [3.917021, 8.147744, 19.121444], [0.009803, 5.524441, 19.985533], [3.878047, 6.170616, 0.839548], [5.840553, 7.967911, 1.753488], [5.842456, 5.30225, 2.73893], [3.889541, 7.017482, 3.337879], [3.895012, 4.345722, 4.573031], [3.905984, 7.076445, 14.200664], [5.855936, 8.799727, 13.653024], [1.929155, 6.140306, 12.666911], [3.90406, 7.926283, 11.725336], [3.903241, 5.299713, 10.920838], [1.943324, 7.05344, 10.02117], [3.902391, 8.8107, 9.119674], [3.901582, 6.183224, 8.302865], [5.856129, 7.970942, 7.375152], [1.945863, 5.303182, 6.388415], [3.90065, 7.019302, 5.804726], [3.910525, 1.117986, 15.452308], [5.874226, 2.914827, 16.662976], [3.915062, 4.648287, 17.279626], [3.916366, 1.979603, 18.221722], [5.87634, 3.798038, 19.140459], [1.959265, 1.152757, 19.971708], [5.839807, 1.804289, 0.849987], [-0.01813, 3.603418, 1.77676], [-0.020325, 0.929254, 2.735518], [5.841797, 2.645738, 3.343937], [5.848269, 8.716197, 4.566256], [5.863564, 2.714151, 14.209655], [-0.002121, 4.449995, 13.672992], [3.904784, 1.768832, 12.645242], [5.861716, 3.56542, 11.726266], [5.862489, 0.925766, 10.920436], [3.902869, 2.686376, 10.014127], [5.856827, 4.444065, 9.11465], [5.856951, 1.809485, 8.302717], [-0.007612, 3.602495, 7.373781], [3.899722, 0.930941, 6.391995], [5.853867, 2.648007, 5.808669], [5.872553, 5.514613, 15.462028], [0.007969, 7.269779, 16.72115], [5.904924, 8.982987, 17.241092], [5.896498, 6.364299, 18.195165], [0.009261, 8.146212, 19.101575], [3.917853, 5.528023, 19.992727], [-0.014529, 6.170507, 0.838766], [1.933463, 7.968063, 1.762083], [1.934174, 5.302082, 2.748556], [-0.022563, 7.018222, 3.335825], [-0.014895, 4.345204, 4.572663], [-0.001921, 7.108295, 14.328872], [1.956569, 8.799535, 13.653131], [5.880929, 6.140195, 12.666728], [-0.004183, 7.923698, 11.761429], [-0.004404, 5.297686, 10.915395], [5.862524, 7.05339, 10.021114], [-0.005795, 8.808456, 9.124649], [-0.006027, 6.181664, 8.296521], [1.945607, 7.971067, 7.374949], [5.853235, 5.303177, 6.389624], [-0.008059, 7.018701, 5.801402]]}}, {"cell": "Σ5(210) tilt boundary with one Cu", "site": "in place of one Pd, 0.1 Å from site 8, with like sites only 2.73 Å apart, 12 neighbours at 2.60–2.83 Å and the next at 3.87", "energy_from_the_grain_eV": -0.033, "k_mesh": [4, 4, 2], "energy_eV": -614381.8465968905, "stress_GPa": [[2.7548, -0.0082, 0.0571], [-0.0082, 2.5905, 0.0507], [0.0571, 0.0507, 0.0871]], "total_site_moment_bohr_magnetons": 0.0, "start_made_by": "relaxation in the learned potential PET-OMat", "start_angstrom": {"symbols": ["Pd", "Pd", "Pd", "Pd", "Pd", "Pd", "Pd", "Pd", "Pd", "Pd", "Pd", "Pd", "Pd", "Pd", "Pd", "Pd", "Pd", "Pd", "Pd", "Pd", "Pd", "Pd", "Pd", "Pd", "Pd", "Pd", "Pd", "Pd", "Pd", "Pd", "Pd", "Pd", "Pd", "Pd", "Pd", "Pd", "Pd", "Pd", "Pd", "Pd", "Pd", "Pd", "Pd", "Pd", "Pd", "Pd", "Pd", "Pd", "Pd", "Pd", "Cu", "Pd", "Pd", "Pd", "Pd", "Pd", "Pd", "Pd", "Pd", "Pd", "Pd", "Pd", "Pd", "Pd", "Pd", "Pd", "Pd", "Pd", "Pd", "Pd", "Pd", "Pd", "Pd", "Pd", "Pd", "Pd", "Pd", "Pd", "Pd", "Pd", "Pd", "Pd", "Pd", "Pd", "Pd", "Pd", "Pd", "Pd"], "cell": [[7.8162, 0.0, 0.0], [0.0, 8.738777, 0.0], [-1.921483, 1.092347, 19.982565]], "positions": [[0.00167, 1.125514, 15.460885], [1.963149, 2.902427, 16.680105], [0.007218, 4.620768, 17.284406], [0.009374, 1.96224, 18.255427], [1.996246, 3.752481, 19.17865], [5.852598, 1.158694, 20.014434], [1.932472, 1.797897, 0.859226], [3.901387, 3.590059, 1.767754], [3.899302, 0.954451, 2.715148], [1.934804, 2.661785, 3.337602], [1.939642, 8.718818, 4.56544], [1.950616, 2.735256, 14.222776], [3.904634, 4.451818, 13.636484], [-0.003886, 1.78377, 12.650309], [1.949757, 3.574295, 11.726796], [1.948726, 0.942305, 10.904873], [-0.005318, 2.688571, 10.006382], [1.94757, 4.434539, 9.109747], [1.947039, 1.80462, 8.288236], [3.903589, 3.594077, 7.360844], [-0.008134, 0.925587, 6.390563], [1.944201, 2.645336, 5.795077], [1.954332, 5.499428, 15.448649], [3.915859, 7.272337, 16.662754], [1.965018, 8.992893, 17.296597], [1.969108, 6.317857, 18.242031], [3.918526, 8.129154, 19.152981], [0.011236, 5.502894, 20.001853], [3.895242, 6.164062, 0.863351], [5.84218, 8.016252, 1.767344], [5.842991, 5.318225, 2.753346], [3.895727, 7.048537, 3.339898], [3.896969, 4.34286, 4.559378], [3.905944, 7.105897, 14.209881], [5.85871, 8.824598, 13.633014], [1.949263, 6.154423, 12.645583], [3.904216, 7.946675, 11.720804], [3.903031, 5.310668, 10.90714], [1.948159, 7.057692, 10.005936], [3.901986, 8.80565, 9.107699], [3.901753, 6.172067, 8.290856], [5.853794, 7.963581, 7.363409], [1.944323, 5.29487, 6.39141], [3.899761, 7.008152, 5.796708], [3.911347, 1.129432, 15.456842], [5.870368, 2.900102, 16.680659], [3.916421, 4.622549, 17.274333], [3.917055, 1.971825, 18.270077], [5.840832, 3.752958, 19.178284], [1.98588, 1.158191, 20.014946], [5.841064, 1.789759, 0.85], [-0.033873, 3.590226, 1.768128], [-0.030218, 0.954705, 2.715919], [5.841542, 2.657596, 3.301338], [5.846804, 8.729843, 4.562758], [5.859724, 2.73792, 14.223086], [-0.0011, 4.452888, 13.635501], [3.904911, 1.784387, 12.649077], [5.857728, 3.573778, 11.727072], [5.857668, 0.943821, 10.901483], [3.902213, 2.68879, 10.006467], [5.855733, 4.435323, 9.112205], [5.854729, 1.806314, 8.284184], [-0.012219, 3.594059, 7.361252], [3.896624, 0.925767, 6.390506], [5.853133, 2.635306, 5.779854], [5.866917, 5.497321, 15.447289], [0.009365, 7.269519, 16.671388], [5.866693, 8.991335, 17.297553], [5.865345, 6.318619, 18.241583], [0.010719, 8.127117, 19.158203], [3.91936, 5.485206, 20.017372], [-0.028862, 6.164148, 0.863293], [1.933612, 7.977493, 1.770744], [1.934887, 5.320909, 2.741243], [-0.026891, 7.048158, 3.340031], [-0.018885, 4.342543, 4.559644], [-0.00434, 7.109726, 14.215176], [1.95234, 8.823016, 13.634244], [5.859712, 6.152749, 12.645456], [-0.004821, 7.946127, 11.722096], [-0.004723, 5.310058, 10.906575], [5.856834, 7.058186, 10.006415], [-0.006668, 8.80575, 9.107597], [-0.007925, 6.17215, 8.290482], [1.945926, 7.962636, 7.363604], [5.852655, 5.29182, 6.387114], [-0.010077, 7.008643, 5.796599]]}, "relaxed_by_dft_angstrom": {"symbols": ["Pd", "Pd", "Pd", "Pd", "Pd", "Pd", "Pd", "Pd", "Pd", "Pd", "Pd", "Pd", "Pd", "Pd", "Pd", "Pd", "Pd", "Pd", "Pd", "Pd", "Pd", "Pd", "Pd", "Pd", "Pd", "Pd", "Pd", "Pd", "Pd", "Pd", "Pd", "Pd", "Pd", "Pd", "Pd", "Pd", "Pd", "Pd", "Pd", "Pd", "Pd", "Pd", "Pd", "Pd", "Pd", "Pd", "Pd", "Pd", "Pd", "Pd", "Cu", "Pd", "Pd", "Pd", "Pd", "Pd", "Pd", "Pd", "Pd", "Pd", "Pd", "Pd", "Pd", "Pd", "Pd", "Pd", "Pd", "Pd", "Pd", "Pd", "Pd", "Pd", "Pd", "Pd", "Pd", "Pd", "Pd", "Pd", "Pd", "Pd", "Pd", "Pd", "Pd", "Pd", "Pd", "Pd", "Pd", "Pd"], "cell": [[7.8162, 0.0, 0.0], [0.0, 8.738777, 0.0], [-1.921483, 1.092347, 19.982565]], "positions": [[0.002226, 1.128131, 15.467615], [1.961935, 2.906608, 16.676053], [0.007813, 4.625207, 17.280291], [0.009088, 1.96546, 18.258978], [1.998089, 3.752358, 19.175291], [5.849604, 1.160715, 20.022029], [1.932674, 1.799543, 0.860641], [3.903198, 3.588558, 1.766349], [3.897311, 0.953499, 2.723455], [1.93399, 2.664857, 3.338352], [1.93986, 8.718643, 4.565455], [1.951761, 2.732119, 14.2149], [3.905527, 4.447848, 13.645941], [-0.003986, 1.775131, 12.64855], [1.948732, 3.564912, 11.721408], [1.948177, 0.933004, 10.908283], [-0.006473, 2.689161, 10.004547], [1.94761, 4.442886, 9.105464], [1.947063, 1.812153, 8.291997], [3.904711, 3.599662, 7.360004], [-0.007506, 0.927702, 6.381191], [1.945802, 2.646623, 5.80085], [1.953973, 5.499696, 15.448619], [3.917109, 7.28082, 16.66239], [1.966202, 8.998689, 17.301997], [1.968662, 6.3205, 18.238409], [3.91828, 8.131328, 19.154314], [0.010642, 5.502409, 20.000351], [3.899575, 6.163229, 0.862473], [5.841732, 8.021313, 1.771604], [5.84297, 5.316943, 2.756703], [3.896161, 7.045766, 3.340571], [3.899632, 4.344653, 4.556619], [3.90517, 7.101288, 14.206044], [5.860105, 8.818958, 13.647728], [1.949434, 6.14508, 12.643318], [3.903724, 7.937135, 11.718164], [3.902583, 5.301206, 10.908688], [1.947786, 7.057704, 10.005671], [3.902104, 8.814148, 9.105972], [3.902256, 6.178941, 8.293433], [5.854345, 7.969929, 7.364033], [1.945095, 5.295354, 6.380556], [3.896733, 7.009324, 5.80364], [3.910555, 1.130129, 15.458544], [5.871739, 2.907201, 16.676226], [3.915743, 4.627475, 17.269505], [3.917348, 1.97756, 18.271025], [5.838227, 3.752222, 19.175571], [1.987919, 1.160623, 20.021822], [5.840457, 1.78979, 0.846499], [-0.035773, 3.588608, 1.766321], [-0.027808, 0.953263, 2.723806], [5.842291, 2.649333, 3.295118], [5.847981, 8.718342, 4.568217], [5.858548, 2.731823, 14.215229], [-0.002564, 4.447184, 13.645585], [3.904606, 1.774866, 12.646493], [5.857735, 3.565194, 11.722261], [5.857385, 0.934484, 10.904724], [3.902736, 2.689157, 10.005005], [5.855643, 4.443642, 9.107774], [5.85517, 1.813222, 8.284941], [-0.012412, 3.599817, 7.359616], [3.897265, 0.927671, 6.381391], [5.853617, 2.636859, 5.778742], [5.866803, 5.49961, 15.44859], [0.008507, 7.279976, 16.670575], [5.865584, 8.999116, 17.302279], [5.865695, 6.32023, 18.238562], [0.010066, 8.127822, 19.160948], [3.918773, 5.481783, 20.014997], [-0.034366, 6.163344, 0.862405], [1.933875, 7.97449, 1.771374], [1.935004, 5.317695, 2.738247], [-0.027586, 7.045565, 3.340316], [-0.019819, 4.345246, 4.556659], [-0.002932, 7.102466, 14.210808], [1.950916, 8.819011, 13.648866], [5.859305, 6.145032, 12.643087], [-0.005475, 7.937244, 11.719699], [-0.004993, 5.301262, 10.908281], [5.856583, 7.058306, 10.005377], [-0.007082, 8.814135, 9.105885], [-0.007976, 6.178874, 8.293018], [1.946085, 7.96972, 7.366886], [5.852881, 5.295004, 6.375964], [-0.005422, 7.009256, 5.803278]]}}, {"cell": "clean Σ9(221) tilt boundary", "k_mesh": [4, 4, 2], "energy_eV": -670623.1949823946, "stress_GPa": [[1.4037, -0.0, 0.0], [-0.0, 0.1951, 0.0384], [0.0, 0.0384, -0.5038]], "total_site_moment_bohr_magnetons": 0.0, "start_made_by": "relaxation in the learned potential PET-OMat", "start_angstrom": {"symbols": ["Pd", "Pd", "Pd", "Pd", "Pd", "Pd", "Pd", "Pd", "Pd", "Pd", "Pd", "Pd", "Pd", "Pd", "Pd", "Pd", "Pd", "Pd", "Pd", "Pd", "Pd", "Pd", "Pd", "Pd", "Pd", "Pd", "Pd", "Pd", "Pd", "Pd", "Pd", "Pd", "Pd", "Pd", "Pd", "Pd", "Pd", "Pd", "Pd", "Pd", "Pd", "Pd", "Pd", "Pd", "Pd", "Pd", "Pd", "Pd", "Pd", "Pd", "Pd", "Pd", "Pd", "Pd", "Pd", "Pd", "Pd", "Pd", "Pd", "Pd", "Pd", "Pd", "Pd", "Pd", "Pd", "Pd", "Pd", "Pd", "Pd", "Pd", "Pd", "Pd", "Pd", "Pd", "Pd", "Pd", "Pd", "Pd", "Pd", "Pd", "Pd", "Pd", "Pd", "Pd", "Pd", "Pd", "Pd", "Pd", "Pd", "Pd", "Pd", "Pd", "Pd", "Pd", "Pd", "Pd"], "cell": [[8.290332, -0.0, -0.0], [0.0, 8.290332, -0.0], [-0.0, -0.829033, 21.45435]], "positions": [[0.69527, 4.89909, 16.166344], [2.076992, 0.810396, 17.327598], [0.69527, 3.049759, 17.936848], [2.076992, 5.432188, 18.452861], [0.69527, -0.615009, 19.150473], [2.076992, 1.679706, 19.903802], [0.69527, 4.024888, 20.475578], [2.076992, 6.334565, 21.094363], [0.69527, 1.134048, 0.386601], [2.076992, 3.443725, 1.005386], [0.69527, 5.788907, 1.577162], [2.076992, 8.083622, 2.330491], [0.69527, 2.036425, 3.028103], [2.076992, 4.418855, 3.544117], [0.69527, 6.658217, 4.153366], [2.076992, 2.569524, 5.31462], [2.076992, 7.167087, 15.620691], [0.69527, 1.235042, 15.027738], [2.076992, 3.478372, 14.340976], [0.69527, 5.801239, 13.632337], [2.076992, -0.168265, 13.031997], [0.69527, 2.124905, 12.386437], [2.076992, 4.421318, 11.703993], [0.69527, 6.730437, 11.05559], [2.076992, 0.738176, 10.425375], [0.69527, 3.047296, 9.776971], [2.076992, 5.343708, 9.094527], [0.69527, 7.636878, 8.448967], [2.076992, 1.667375, 7.848627], [0.69527, 3.990242, 7.139988], [2.076992, 6.233572, 6.453226], [0.69527, 0.301526, 5.860273], [3.458714, 4.89909, 16.166344], [4.840436, 0.810396, 17.327598], [3.458714, 3.049759, 17.936848], [4.840436, 5.432188, 18.452861], [3.458714, -0.615009, 19.150473], [4.840436, 1.679706, 19.903802], [3.458714, 4.024888, 20.475578], [4.840436, 6.334565, 21.094363], [3.458714, 1.134048, 0.386601], [4.840436, 3.443725, 1.005386], [3.458714, 5.788907, 1.577162], [4.840436, 8.083622, 2.330491], [3.458714, 2.036425, 3.028103], [4.840436, 4.418855, 3.544117], [3.458714, 6.658217, 4.153366], [4.840436, 2.569524, 5.31462], [4.840436, 7.167087, 15.620691], [3.458714, 1.235042, 15.027738], [4.840436, 3.478372, 14.340976], [3.458714, 5.801239, 13.632337], [4.840436, -0.168265, 13.031997], [3.458714, 2.124905, 12.386437], [4.840436, 4.421318, 11.703993], [3.458714, 6.730437, 11.05559], [4.840436, 0.738176, 10.425375], [3.458714, 3.047296, 9.776971], [4.840436, 5.343708, 9.094527], [3.458714, 7.636878, 8.448967], [4.840436, 1.667375, 7.848627], [3.458714, 3.990242, 7.139988], [4.840436, 6.233572, 6.453226], [3.458714, 0.301526, 5.860273], [6.222158, 4.89909, 16.166344], [7.60388, 0.810396, 17.327598], [6.222158, 3.049759, 17.936848], [7.60388, 5.432188, 18.452861], [6.222158, -0.615009, 19.150473], [7.60388, 1.679706, 19.903802], [6.222158, 4.024888, 20.475578], [7.60388, 6.334565, 21.094363], [6.222158, 1.134048, 0.386601], [7.60388, 3.443725, 1.005386], [6.222158, 5.788907, 1.577162], [7.60388, 8.083622, 2.330491], [6.222158, 2.036425, 3.028103], [7.60388, 4.418855, 3.544117], [6.222158, 6.658217, 4.153366], [7.60388, 2.569524, 5.31462], [7.60388, 7.167087, 15.620691], [6.222158, 1.235042, 15.027738], [7.60388, 3.478372, 14.340976], [6.222158, 5.801239, 13.632337], [7.60388, -0.168265, 13.031997], [6.222158, 2.124905, 12.386437], [7.60388, 4.421318, 11.703993], [6.222158, 6.730437, 11.05559], [7.60388, 0.738176, 10.425375], [6.222158, 3.047296, 9.776971], [7.60388, 5.343708, 9.094527], [6.222158, 7.636878, 8.448967], [7.60388, 1.667375, 7.848627], [6.222158, 3.990242, 7.139988], [7.60388, 6.233572, 6.453226], [6.222158, 0.301526, 5.860273]]}, "relaxed_by_dft_angstrom": {"symbols": ["Pd", "Pd", "Pd", "Pd", "Pd", "Pd", "Pd", "Pd", "Pd", "Pd", "Pd", "Pd", "Pd", "Pd", "Pd", "Pd", "Pd", "Pd", "Pd", "Pd", "Pd", "Pd", "Pd", "Pd", "Pd", "Pd", "Pd", "Pd", "Pd", "Pd", "Pd", "Pd", "Pd", "Pd", "Pd", "Pd", "Pd", "Pd", "Pd", "Pd", "Pd", "Pd", "Pd", "Pd", "Pd", "Pd", "Pd", "Pd", "Pd", "Pd", "Pd", "Pd", "Pd", "Pd", "Pd", "Pd", "Pd", "Pd", "Pd", "Pd", "Pd", "Pd", "Pd", "Pd", "Pd", "Pd", "Pd", "Pd", "Pd", "Pd", "Pd", "Pd", "Pd", "Pd", "Pd", "Pd", "Pd", "Pd", "Pd", "Pd", "Pd", "Pd", "Pd", "Pd", "Pd", "Pd", "Pd", "Pd", "Pd", "Pd", "Pd", "Pd", "Pd", "Pd", "Pd", "Pd"], "cell": [[8.290332, 0.0, 0.0], [0.0, 8.290332, 0.0], [0.0, -0.829033, 21.45435]], "positions": [[0.69527, 4.89909, 16.166344], [2.076992, 0.810396, 17.327598], [0.69527, 3.049759, 17.936848], [2.076992, 5.432188, 18.452861], [0.69527, -0.615009, 19.150473], [2.076992, 1.679706, 19.903802], [0.69527, 4.024888, 20.475578], [2.076992, 6.334565, 21.094363], [0.69527, 1.134048, 0.386601], [2.076992, 3.443725, 1.005386], [0.69527, 5.788907, 1.577162], [2.076992, 8.083622, 2.330491], [0.69527, 2.036425, 3.028103], [2.076992, 4.418855, 3.544117], [0.69527, 6.658217, 4.153366], [2.076992, 2.569524, 5.31462], [2.076992, 7.167087, 15.620691], [0.69527, 1.235042, 15.027738], [2.076992, 3.478372, 14.340976], [0.69527, 5.801239, 13.632337], [2.076992, -0.168265, 13.031997], [0.69527, 2.124905, 12.386437], [2.076992, 4.421318, 11.703993], [0.69527, 6.730437, 11.05559], [2.076992, 0.738176, 10.425375], [0.69527, 3.047296, 9.776971], [2.076992, 5.343708, 9.094527], [0.69527, 7.636878, 8.448967], [2.076992, 1.667375, 7.848627], [0.69527, 3.990242, 7.139988], [2.076992, 6.233572, 6.453226], [0.69527, 0.301526, 5.860273], [3.458714, 4.89909, 16.166344], [4.840436, 0.810396, 17.327598], [3.458714, 3.049759, 17.936848], [4.840436, 5.432188, 18.452861], [3.458714, -0.615009, 19.150473], [4.840436, 1.679706, 19.903802], [3.458714, 4.024888, 20.475578], [4.840436, 6.334565, 21.094363], [3.458714, 1.134048, 0.386601], [4.840436, 3.443725, 1.005386], [3.458714, 5.788907, 1.577162], [4.840436, 8.083622, 2.330491], [3.458714, 2.036425, 3.028103], [4.840436, 4.418855, 3.544117], [3.458714, 6.658217, 4.153366], [4.840436, 2.569524, 5.31462], [4.840436, 7.167087, 15.620691], [3.458714, 1.235042, 15.027738], [4.840436, 3.478372, 14.340976], [3.458714, 5.801239, 13.632337], [4.840436, -0.168265, 13.031997], [3.458714, 2.124905, 12.386437], [4.840436, 4.421318, 11.703993], [3.458714, 6.730437, 11.05559], [4.840436, 0.738176, 10.425375], [3.458714, 3.047296, 9.776971], [4.840436, 5.343708, 9.094527], [3.458714, 7.636878, 8.448967], [4.840436, 1.667375, 7.848627], [3.458714, 3.990242, 7.139988], [4.840436, 6.233572, 6.453226], [3.458714, 0.301526, 5.860273], [6.222158, 4.89909, 16.166344], [7.60388, 0.810396, 17.327598], [6.222158, 3.049759, 17.936848], [7.60388, 5.432188, 18.452861], [6.222158, -0.615009, 19.150473], [7.60388, 1.679706, 19.903802], [6.222158, 4.024888, 20.475578], [7.60388, 6.334565, 21.094363], [6.222158, 1.134048, 0.386601], [7.60388, 3.443725, 1.005386], [6.222158, 5.788907, 1.577162], [7.60388, 8.083622, 2.330491], [6.222158, 2.036425, 3.028103], [7.60388, 4.418855, 3.544117], [6.222158, 6.658217, 4.153366], [7.60388, 2.569524, 5.31462], [7.60388, 7.167087, 15.620691], [6.222158, 1.235042, 15.027738], [7.60388, 3.478372, 14.340976], [6.222158, 5.801239, 13.632337], [7.60388, -0.168265, 13.031997], [6.222158, 2.124905, 12.386437], [7.60388, 4.421318, 11.703993], [6.222158, 6.730437, 11.05559], [7.60388, 0.738176, 10.425375], [6.222158, 3.047296, 9.776971], [7.60388, 5.343708, 9.094527], [6.222158, 7.636878, 8.448967], [7.60388, 1.667375, 7.848627], [6.222158, 3.990242, 7.139988], [7.60388, 6.233572, 6.453226], [6.222158, 0.301526, 5.860273]]}}, {"cell": "Σ9(221) tilt boundary with one Cu", "site": "in place of one Pd, 0.0 Å from site 1, with like sites only 2.76 Å apart, 10 neighbours at 2.49–2.75 Å and the next at 3.80", "energy_from_the_grain_eV": -0.086, "k_mesh": [4, 4, 2], "energy_eV": -670269.0306429225, "stress_GPa": [[1.7213, -0.0, 0.0], [-0.0, 0.692, 0.0097], [0.0, 0.0097, 0.1692]], "total_site_moment_bohr_magnetons": 0.0, "start_made_by": "relaxation in the learned potential PET-OMat", "start_angstrom": {"symbols": ["Cu", "Pd", "Pd", "Pd", "Pd", "Pd", "Pd", "Pd", "Pd", "Pd", "Pd", "Pd", "Pd", "Pd", "Pd", "Pd", "Pd", "Pd", "Pd", "Pd", "Pd", "Pd", "Pd", "Pd", "Pd", "Pd", "Pd", "Pd", "Pd", "Pd", "Pd", "Pd", "Pd", "Pd", "Pd", "Pd", "Pd", "Pd", "Pd", "Pd", "Pd", "Pd", "Pd", "Pd", "Pd", "Pd", "Pd", "Pd", "Pd", "Pd", "Pd", "Pd", "Pd", "Pd", "Pd", "Pd", "Pd", "Pd", "Pd", "Pd", "Pd", "Pd", "Pd", "Pd", "Pd", "Pd", "Pd", "Pd", "Pd", "Pd", "Pd", "Pd", "Pd", "Pd", "Pd", "Pd", "Pd", "Pd", "Pd", "Pd", "Pd", "Pd", "Pd", "Pd", "Pd", "Pd", "Pd", "Pd", "Pd", "Pd", "Pd", "Pd", "Pd", "Pd", "Pd", "Pd"], "cell": [[8.290332, 0.0, 0.0], [0.0, 8.290332, 0.0], [0.0, -0.829033, 21.45435]], "positions": [[0.696214, 4.936305, 16.151725], [2.081696, 0.827057, 17.333291], [0.696214, 3.094171, 17.83993], [2.066159, 5.464771, 18.384316], [0.696214, -0.598886, 19.145417], [2.070404, 1.703876, 19.892887], [0.696214, 4.048345, 20.415548], [2.076796, 6.343606, 21.077162], [0.696214, 1.14422, 0.377816], [2.075771, 3.463577, 0.987499], [0.696214, 5.79971, 1.558329], [2.07677, 8.093118, 2.326881], [0.696214, 2.050994, 3.017467], [2.077464, 4.42738, 3.535532], [0.696214, 6.665282, 4.153543], [2.075733, 2.575267, 5.315879], [2.064122, 7.128621, 15.68085], [0.696214, 1.200088, 15.047779], [2.056432, 3.471818, 14.394642], [0.696214, 5.78084, 13.692668], [2.07629, -0.189183, 13.06255], [0.696214, 2.115739, 12.423617], [2.075556, 4.414457, 11.737684], [0.696214, 6.721233, 11.081974], [2.076064, 0.731869, 10.445695], [0.696214, 3.04317, 9.803105], [2.077186, 5.339982, 9.113208], [0.696214, 7.634759, 8.466023], [2.076929, 1.669069, 7.861344], [0.696214, 3.990283, 7.154109], [2.077066, 6.236382, 6.462491], [0.696214, 0.303194, 5.8728], [3.436655, 4.871998, 16.156961], [4.84138, 0.82413, 17.330419], [3.461032, 3.060953, 17.947243], [4.84138, 5.454809, 18.426446], [3.458268, -0.600809, 19.150448], [4.84138, 1.696212, 19.909806], [3.458583, 4.051255, 20.462733], [4.84138, 6.351597, 21.089], [3.456799, 1.147886, 0.38455], [4.84138, 3.461523, 1.003462], [3.459912, 5.804879, 1.572966], [4.84138, 8.097485, 2.331285], [3.458278, 2.051068, 3.023788], [4.84138, 4.43048, 3.545385], [3.457958, 6.66877, 4.156481], [4.84138, 2.573491, 5.315895], [4.84138, 7.148501, 15.652086], [3.460121, 1.22424, 15.032473], [4.84138, 3.473935, 14.347471], [3.460789, 5.796979, 13.650096], [4.84138, -0.174852, 13.046824], [3.457564, 2.116456, 12.399983], [4.84138, 4.417122, 11.715371], [3.458519, 6.725477, 11.070865], [4.84138, 0.734208, 10.434602], [3.457944, 3.045143, 9.792221], [4.84138, 5.342384, 9.10416], [3.459078, 7.636207, 8.460446], [4.84138, 1.670418, 7.857064], [3.458796, 3.991559, 7.148303], [4.84138, 6.236437, 6.458788], [3.459047, 0.306361, 5.871101], [6.246105, 4.871998, 16.156961], [7.601064, 0.827057, 17.333291], [6.221728, 3.060953, 17.947243], [7.616602, 5.464771, 18.384316], [6.224493, -0.600809, 19.150448], [7.612356, 1.703876, 19.892887], [6.224177, 4.051255, 20.462733], [7.605964, 6.343606, 21.077162], [6.225962, 1.147886, 0.38455], [7.60699, 3.463577, 0.987499], [6.222849, 5.804879, 1.572966], [7.60599, 8.093118, 2.326881], [6.224483, 2.051068, 3.023788], [7.605297, 4.42738, 3.535532], [6.224802, 6.66877, 4.156481], [7.607027, 2.575267, 5.315879], [7.618638, 7.128621, 15.68085], [6.22264, 1.22424, 15.032473], [7.626328, 3.471818, 14.394642], [6.221972, 5.796979, 13.650096], [7.60647, -0.189183, 13.06255], [6.225196, 2.116456, 12.399983], [7.607205, 4.414457, 11.737684], [6.224242, 6.725477, 11.070865], [7.606697, 0.731869, 10.445695], [6.224816, 3.045143, 9.792221], [7.605574, 5.339982, 9.113208], [6.223683, 7.636207, 8.460446], [7.605831, 1.669069, 7.861344], [6.223964, 3.991559, 7.148303], [7.605694, 6.236382, 6.462491], [6.223713, 0.306361, 5.871101]]}, "relaxed_by_dft_angstrom": {"symbols": ["Cu", "Pd", "Pd", "Pd", "Pd", "Pd", "Pd", "Pd", "Pd", "Pd", "Pd", "Pd", "Pd", "Pd", "Pd", "Pd", "Pd", "Pd", "Pd", "Pd", "Pd", "Pd", "Pd", "Pd", "Pd", "Pd", "Pd", "Pd", "Pd", "Pd", "Pd", "Pd", "Pd", "Pd", "Pd", "Pd", "Pd", "Pd", "Pd", "Pd", "Pd", "Pd", "Pd", "Pd", "Pd", "Pd", "Pd", "Pd", "Pd", "Pd", "Pd", "Pd", "Pd", "Pd", "Pd", "Pd", "Pd", "Pd", "Pd", "Pd", "Pd", "Pd", "Pd", "Pd", "Pd", "Pd", "Pd", "Pd", "Pd", "Pd", "Pd", "Pd", "Pd", "Pd", "Pd", "Pd", "Pd", "Pd", "Pd", "Pd", "Pd", "Pd", "Pd", "Pd", "Pd", "Pd", "Pd", "Pd", "Pd", "Pd", "Pd", "Pd", "Pd", "Pd", "Pd", "Pd"], "cell": [[8.290332, 0.0, 0.0], [0.0, 8.290332, 0.0], [0.0, -0.829033, 21.45435]], "positions": [[0.696214, 4.944248, 16.149154], [2.083937, 0.810404, 17.337633], [0.696214, 3.086378, 17.811829], [2.063604, 5.453168, 18.377912], [0.696214, -0.61027, 19.144688], [2.068832, 1.702607, 19.892287], [0.696214, 4.041584, 20.406696], [2.076204, 6.339781, 21.078917], [0.696214, 1.14613, 0.371345], [2.075282, 3.465165, 0.991484], [0.696214, 5.80106, 1.554449], [2.076896, 8.102909, 2.319479], [0.696214, 2.061735, 3.022225], [2.077228, 4.438286, 3.541418], [0.696214, 6.68588, 4.145214], [2.075673, 2.577407, 5.319039], [2.063454, 7.123834, 15.672661], [0.696214, 1.197888, 15.057569], [2.054816, 3.474524, 14.410866], [0.696214, 5.77811, 13.690893], [2.076307, -0.189977, 13.060934], [0.696214, 2.117076, 12.437418], [2.074899, 4.411333, 11.744723], [0.696214, 6.713591, 11.074959], [2.075787, 0.73406, 10.458219], [0.696214, 3.042175, 9.806355], [2.076896, 5.334887, 9.107956], [0.696214, 7.631167, 8.470575], [2.076359, 1.666161, 7.86938], [0.696214, 3.988129, 7.156952], [2.076833, 6.236017, 6.452178], [0.696214, 0.306884, 5.883778], [3.443694, 4.881159, 16.157903], [4.84138, 0.803555, 17.335511], [3.461374, 3.050908, 17.939155], [4.84138, 5.441493, 18.432881], [3.458291, -0.610499, 19.155362], [4.84138, 1.695775, 19.910116], [3.456194, 4.047524, 20.458145], [4.84138, 6.349444, 21.094925], [3.457832, 1.151648, 0.38115], [4.84138, 3.466346, 1.007377], [3.459164, 5.806508, 1.570526], [4.84138, 8.106969, 2.32705], [3.45846, 2.061319, 3.029507], [4.84138, 4.441719, 3.550405], [3.457896, 6.688088, 4.148876], [4.84138, 2.576552, 5.318449], [4.84138, 7.152397, 15.628638], [3.461689, 1.226645, 15.037428], [4.84138, 3.479404, 14.344435], [3.459435, 5.797315, 13.642656], [4.84138, -0.173404, 13.037169], [3.455683, 2.121905, 12.408757], [4.84138, 4.416832, 11.715033], [3.458697, 6.719391, 11.059741], [4.84138, 0.737257, 10.443535], [3.457396, 3.043772, 9.79097], [4.84138, 5.337862, 9.09575], [3.458472, 7.633132, 8.463403], [4.84138, 1.667911, 7.863509], [3.458511, 3.99025, 7.149782], [4.84138, 6.236642, 6.448328], [3.459042, 0.309864, 5.880473], [6.239066, 4.881159, 16.157903], [7.598823, 0.810404, 17.337633], [6.221387, 3.050908, 17.939155], [7.619157, 5.453168, 18.377912], [6.224469, -0.610499, 19.155362], [7.613929, 1.702607, 19.892287], [6.226566, 4.047524, 20.458145], [7.606556, 6.339781, 21.078917], [6.224929, 1.151648, 0.38115], [7.607478, 3.465165, 0.991484], [6.223597, 5.806508, 1.570526], [7.605864, 8.102909, 2.319479], [6.2243, 2.061319, 3.029507], [7.605532, 4.438286, 3.541418], [6.224864, 6.688088, 4.148876], [7.607087, 2.577407, 5.319039], [7.619306, 7.123834, 15.672661], [6.221071, 1.226645, 15.037428], [7.627944, 3.474524, 14.410866], [6.223325, 5.797315, 13.642656], [7.606453, -0.189977, 13.060934], [6.227077, 2.121905, 12.408757], [7.607861, 4.411333, 11.744723], [6.224063, 6.719391, 11.059741], [7.606974, 0.73406, 10.458219], [6.225364, 3.043772, 9.79097], [7.605864, 5.334887, 9.107956], [6.224288, 7.633132, 8.463403], [7.606401, 1.666161, 7.86938], [6.224249, 3.99025, 7.149782], [7.605927, 6.236017, 6.452178], [6.223718, 0.309864, 5.880473]]}}, {"cell": "Σ9(221) tilt boundary with one Cu", "site": "in place of one Pd, 0.0 Å from site 8, with like sites only 2.76 Å apart, 12 neighbours at 2.65–2.79 Å and the next at 3.88", "energy_from_the_grain_eV": 0.002, "k_mesh": [4, 4, 2], "energy_eV": -670268.9508802054, "stress_GPa": [[1.6891, -0.0, 0.0], [-0.0, 0.5725, 0.1136], [0.0, 0.1136, -0.2096]], "total_site_moment_bohr_magnetons": 0.0, "start_made_by": "relaxation in the learned potential PET-OMat", "start_angstrom": {"symbols": ["Pd", "Pd", "Pd", "Pd", "Pd", "Pd", "Cu", "Pd", "Pd", "Pd", "Pd", "Pd", "Pd", "Pd", "Pd", "Pd", "Pd", "Pd", "Pd", "Pd", "Pd", "Pd", "Pd", "Pd", "Pd", "Pd", "Pd", "Pd", "Pd", "Pd", "Pd", "Pd", "Pd", "Pd", "Pd", "Pd", "Pd", "Pd", "Pd", "Pd", "Pd", "Pd", "Pd", "Pd", "Pd", "Pd", "Pd", "Pd", "Pd", "Pd", "Pd", "Pd", "Pd", "Pd", "Pd", "Pd", "Pd", "Pd", "Pd", "Pd", "Pd", "Pd", "Pd", "Pd", "Pd", "Pd", "Pd", "Pd", "Pd", "Pd", "Pd", "Pd", "Pd", "Pd", "Pd", "Pd", "Pd", "Pd", "Pd", "Pd", "Pd", "Pd", "Pd", "Pd", "Pd", "Pd", "Pd", "Pd", "Pd", "Pd", "Pd", "Pd", "Pd", "Pd", "Pd", "Pd"], "cell": [[8.290332, 0.0, 0.0], [0.0, 8.290332, 0.0], [0.0, -0.829033, 21.45435]], "positions": [[0.696214, 4.896105, 16.18843], [2.074276, 0.837156, 17.338931], [0.696214, 3.082914, 18.004077], [2.067801, 5.426799, 18.485059], [0.696214, -0.602383, 19.151148], [2.066482, 1.701611, 19.917404], [0.696214, 4.025273, 20.478682], [2.065123, 6.307516, 21.085119], [0.696214, 1.116599, 0.382008], [2.063773, 3.455028, 0.984231], [0.696214, 5.774095, 1.544057], [2.076851, 8.071027, 2.322852], [0.696214, 2.030701, 3.014546], [2.076397, 4.416964, 3.525879], [0.696214, 6.652527, 4.153736], [2.075591, 2.575675, 5.309092], [2.075684, 7.175005, 15.639604], [0.696214, 1.237309, 15.031825], [2.077657, 3.48513, 14.352143], [0.696214, 5.80653, 13.647437], [2.078279, -0.164478, 13.04085], [0.696214, 2.130517, 12.393756], [2.077502, 4.427617, 11.712255], [0.696214, 6.736035, 11.063457], [2.077944, 0.744674, 10.430982], [0.696214, 3.052653, 9.781155], [2.077859, 5.349309, 9.099797], [0.696214, 7.644272, 8.454437], [2.077766, 1.673854, 7.848117], [0.696214, 3.996135, 7.14035], [2.077052, 6.241898, 6.459611], [0.696214, 0.304033, 5.858006], [3.457525, 4.909525, 16.180513], [4.84138, 0.814713, 17.336864], [3.462502, 3.056456, 17.942697], [4.84138, 5.429169, 18.470691], [3.457954, -0.612293, 19.159108], [4.84138, 1.690944, 19.909441], [3.429042, 4.023448, 20.482605], [4.84138, 6.327971, 21.099355], [3.458508, 1.137404, 0.386825], [4.84138, 3.452087, 1.003769], [3.462542, 5.791032, 1.581046], [4.84138, 8.08397, 2.334055], [3.458921, 2.032929, 3.025458], [4.84138, 4.417027, 3.543385], [3.45809, 6.654837, 4.159135], [4.84138, 2.571909, 5.315065], [4.84138, 7.17301, 15.628536], [3.459326, 1.240301, 15.036019], [4.84138, 3.485893, 14.351107], [3.459052, 5.80747, 13.643059], [4.84138, -0.16299, 13.039068], [3.459411, 2.131068, 12.394349], [4.84138, 4.427587, 11.71142], [3.459616, 6.736375, 11.062517], [4.84138, 0.744411, 10.431497], [3.459307, 3.053114, 9.781614], [4.84138, 5.348928, 9.099663], [3.459498, 7.64402, 8.454019], [4.84138, 1.673257, 7.851478], [3.459135, 3.995595, 7.140157], [4.84138, 6.241092, 6.460075], [3.458972, 0.306537, 5.86019], [6.225236, 4.909525, 16.180513], [7.608484, 0.837156, 17.338931], [6.220258, 3.056456, 17.942697], [7.614959, 5.426799, 18.485059], [6.224806, -0.612293, 19.159108], [7.616278, 1.701611, 19.917404], [6.253718, 4.023448, 20.482605], [7.617637, 6.307516, 21.085119], [6.224252, 1.137404, 0.386825], [7.618987, 3.455028, 0.984231], [6.220218, 5.791032, 1.581046], [7.605909, 8.071027, 2.322852], [6.223839, 2.032929, 3.025458], [7.606363, 4.416964, 3.525879], [6.22467, 6.654837, 4.159135], [7.607169, 2.575675, 5.309092], [7.607076, 7.175005, 15.639604], [6.223434, 1.240301, 15.036019], [7.605103, 3.48513, 14.352143], [6.223708, 5.80747, 13.643059], [7.604481, -0.164478, 13.04085], [6.22335, 2.131068, 12.394349], [7.605258, 4.427617, 11.712255], [6.223144, 6.736375, 11.062517], [7.604816, 0.744674, 10.430982], [6.223453, 3.053114, 9.781614], [7.604901, 5.349309, 9.099797], [6.223262, 7.64402, 8.454019], [7.604994, 1.673854, 7.848117], [6.223625, 3.995595, 7.140157], [7.605708, 6.241898, 6.459611], [6.223788, 0.306537, 5.86019]]}, "relaxed_by_dft_angstrom": {"symbols": ["Pd", "Pd", "Pd", "Pd", "Pd", "Pd", "Cu", "Pd", "Pd", "Pd", "Pd", "Pd", "Pd", "Pd", "Pd", "Pd", "Pd", "Pd", "Pd", "Pd", "Pd", "Pd", "Pd", "Pd", "Pd", "Pd", "Pd", "Pd", "Pd", "Pd", "Pd", "Pd", "Pd", "Pd", "Pd", "Pd", "Pd", "Pd", "Pd", "Pd", "Pd", "Pd", "Pd", "Pd", "Pd", "Pd", "Pd", "Pd", "Pd", "Pd", "Pd", "Pd", "Pd", "Pd", "Pd", "Pd", "Pd", "Pd", "Pd", "Pd", "Pd", "Pd", "Pd", "Pd", "Pd", "Pd", "Pd", "Pd", "Pd", "Pd", "Pd", "Pd", "Pd", "Pd", "Pd", "Pd", "Pd", "Pd", "Pd", "Pd", "Pd", "Pd", "Pd", "Pd", "Pd", "Pd", "Pd", "Pd", "Pd", "Pd", "Pd", "Pd", "Pd", "Pd", "Pd", "Pd"], "cell": [[8.290332, 0.0, 0.0], [0.0, 8.290332, 0.0], [0.0, -0.829033, 21.45435]], "positions": [[0.696214, 4.899908, 16.188501], [2.073518, 0.816565, 17.346238], [0.696214, 3.071436, 17.994984], [2.068055, 5.410932, 18.485923], [0.696214, -0.61365, 19.160515], [2.06592, 1.703265, 19.917967], [0.696214, 4.022423, 20.473417], [2.064086, 6.302102, 21.089332], [0.696214, 1.12362, 0.375887], [2.063142, 3.459951, 0.986447], [0.696214, 5.770565, 1.539367], [2.075994, 8.07881, 2.314727], [0.696214, 2.041964, 3.014493], [2.078647, 4.429013, 3.531474], [0.696214, 6.669941, 4.147167], [2.07479, 2.575684, 5.308751], [2.075223, 7.172957, 15.628507], [0.696214, 1.236279, 15.040627], [2.077532, 3.486166, 14.355849], [0.696214, 5.807792, 13.640986], [2.078471, -0.162822, 13.036626], [0.696214, 2.134449, 12.402041], [2.077278, 4.426966, 11.714741], [0.696214, 6.731725, 11.053034], [2.078004, 0.749335, 10.441872], [0.696214, 3.053458, 9.779709], [2.077873, 5.345285, 9.092017], [0.696214, 7.643305, 8.458348], [2.077392, 1.673151, 7.854874], [0.696214, 3.994966, 7.1391], [2.076984, 6.242644, 6.45079], [0.696214, 0.306689, 5.868067], [3.456505, 4.914079, 16.181605], [4.84138, 0.784458, 17.343495], [3.465263, 3.040669, 17.930616], [4.84138, 5.410162, 18.47275], [3.457002, -0.624879, 19.16773], [4.84138, 1.690267, 19.906485], [3.428542, 4.019455, 20.476871], [4.84138, 6.323207, 21.107244], [3.458519, 1.143412, 0.381656], [4.84138, 3.461198, 1.007054], [3.460767, 5.792395, 1.580468], [4.84138, 8.093495, 2.327445], [3.460032, 2.0449, 3.026826], [4.84138, 4.431815, 3.553203], [3.458292, 6.679642, 4.153824], [4.84138, 2.570981, 5.31489], [4.84138, 7.170103, 15.610179], [3.460131, 1.240034, 15.046017], [4.84138, 3.488718, 14.355384], [3.45825, 5.808248, 13.63586], [4.84138, -0.160531, 13.032449], [3.459262, 2.135587, 12.403221], [4.84138, 4.426713, 11.714047], [3.459393, 6.731431, 11.051966], [4.84138, 0.749614, 10.441867], [3.459217, 3.053743, 9.780113], [4.84138, 5.345144, 9.091884], [3.459521, 7.642642, 8.459345], [4.84138, 1.673012, 7.858721], [3.459227, 3.994253, 7.13858], [4.84138, 6.241549, 6.451205], [3.458869, 0.310747, 5.874419], [6.226255, 4.914079, 16.181605], [7.609242, 0.816565, 17.346238], [6.217497, 3.040669, 17.930616], [7.614705, 5.410932, 18.485923], [6.225758, -0.624879, 19.16773], [7.616841, 1.703265, 19.917967], [6.254218, 4.019455, 20.476871], [7.618675, 6.302102, 21.089332], [6.224241, 1.143412, 0.381656], [7.619618, 3.459951, 0.986447], [6.221993, 5.792395, 1.580468], [7.606766, 8.07881, 2.314727], [6.222728, 2.0449, 3.026826], [7.604113, 4.429013, 3.531474], [6.224468, 6.679642, 4.153824], [7.60797, 2.575684, 5.308751], [7.607537, 7.172957, 15.628507], [6.222629, 1.240034, 15.046017], [7.605228, 3.486166, 14.355849], [6.22451, 5.808248, 13.63586], [7.604289, -0.162822, 13.036626], [6.223498, 2.135587, 12.403221], [7.605482, 4.426966, 11.714741], [6.223367, 6.731431, 11.051966], [7.604756, 0.749335, 10.441872], [6.223543, 3.053743, 9.780113], [7.604887, 5.345285, 9.092017], [6.223239, 7.642642, 8.459345], [7.605368, 1.673151, 7.854874], [6.223533, 3.994253, 7.13858], [7.605776, 6.242644, 6.45079], [6.223891, 0.310747, 5.874419]]}}, {"cell": "Σ9(221) tilt boundary with one Cu", "site": "in place of one Pd, 0.0 Å from site 6, with like sites only 2.76 Å apart, 11 neighbours at 2.66–2.77 Å and the next at 3.85", "energy_from_the_grain_eV": 0.028, "k_mesh": [4, 4, 2], "energy_eV": -670268.9240598103, "stress_GPa": [[1.7828, -0.0, 0.0], [-0.0, 0.5983, -0.0312], [0.0, -0.0312, -0.1602]], "total_site_moment_bohr_magnetons": 0.0, "start_made_by": "relaxation in the learned potential PET-OMat", "start_angstrom": {"symbols": ["Pd", "Pd", "Pd", "Pd", "Pd", "Pd", "Pd", "Pd", "Pd", "Pd", "Pd", "Pd", "Pd", "Pd", "Pd", "Pd", "Pd", "Pd", "Pd", "Pd", "Pd", "Pd", "Pd", "Pd", "Pd", "Pd", "Pd", "Pd", "Pd", "Pd", "Pd", "Pd", "Pd", "Pd", "Pd", "Pd", "Pd", "Pd", "Pd", "Pd", "Pd", "Pd", "Pd", "Pd", "Pd", "Pd", "Pd", "Pd", "Pd", "Pd", "Pd", "Pd", "Pd", "Pd", "Pd", "Pd", "Pd", "Pd", "Pd", "Pd", "Pd", "Pd", "Pd", "Pd", "Pd", "Pd", "Pd", "Pd", "Pd", "Pd", "Pd", "Pd", "Pd", "Pd", "Pd", "Cu", "Pd", "Pd", "Pd", "Pd", "Pd", "Pd", "Pd", "Pd", "Pd", "Pd", "Pd", "Pd", "Pd", "Pd", "Pd", "Pd", "Pd", "Pd", "Pd", "Pd"], "cell": [[8.290332, 0.0, 0.0], [0.0, 8.290332, 0.0], [0.0, -0.829033, 21.45435]], "positions": [[0.695253, 4.890968, 16.172581], [2.076182, 0.818365, 17.336167], [0.695732, 3.054869, 17.959029], [2.077175, 5.438508, 18.458224], [0.694883, -0.608595, 19.168869], [2.07767, 1.680957, 19.919364], [0.695953, 4.031213, 20.494646], [2.080081, 6.337837, 21.09733], [0.682149, 1.126331, 0.422008], [2.074212, 3.431958, 1.025428], [0.685362, 5.808585, 1.5856], [2.053661, 8.081079, 2.326506], [0.675533, 1.991003, 3.048356], [2.074734, 4.435558, 3.543349], [0.664601, 6.692141, 4.123517], [2.075843, 2.58723, 5.312783], [2.07789, 7.165261, 15.633756], [0.695609, 1.233074, 15.034166], [2.077719, 3.477248, 14.341628], [0.696302, 5.803672, 13.640144], [2.077914, -0.167058, 13.036794], [0.696514, 2.125745, 12.387676], [2.078071, 4.426522, 11.706334], [0.696449, 6.735649, 11.058208], [2.077865, 0.74221, 10.422882], [0.696494, 3.054295, 9.779211], [2.078645, 5.353971, 9.093475], [0.696, 7.64172, 8.441631], [2.077745, 1.676219, 7.845325], [0.697505, 4.003243, 7.144679], [2.077668, 6.245519, 6.438217], [0.697287, 0.312469, 5.852674], [3.459658, 4.891018, 16.171449], [4.843134, 0.818365, 17.336167], [3.459658, 3.05462, 17.953717], [4.842141, 5.438508, 18.458224], [3.459658, -0.608837, 19.154595], [4.841646, 1.680957, 19.919364], [3.459658, 4.022091, 20.488434], [4.839235, 6.337837, 21.09733], [3.459658, 1.128855, 0.397545], [4.845104, 3.431958, 1.025428], [3.459658, 5.791056, 1.577172], [4.865655, 8.081079, 2.326506], [3.459658, 2.024436, 3.037974], [4.844582, 4.435558, 3.543349], [3.459658, 6.679982, 4.141865], [4.843473, 2.58723, 5.312783], [4.841426, 7.165261, 15.633756], [3.459658, 1.2331, 15.032339], [4.841597, 3.477248, 14.341628], [3.459658, 5.803551, 13.638935], [4.841403, -0.167058, 13.036794], [3.459658, 2.126241, 12.3861], [4.841245, 4.426522, 11.706334], [3.459658, 6.736381, 11.05713], [4.841451, 0.74221, 10.422882], [3.459658, 3.054888, 9.776028], [4.840672, 5.353971, 9.093475], [3.459658, 7.644436, 8.441664], [4.841571, 1.676219, 7.845325], [3.459658, 4.00449, 7.138707], [4.841649, 6.245519, 6.438217], [3.459658, 0.317481, 5.851166], [6.224063, 4.890968, 16.172581], [7.604824, 0.817276, 17.341911], [6.223584, 3.054869, 17.959029], [7.604824, 5.438118, 18.462175], [6.224433, -0.608595, 19.168869], [7.604824, 1.681293, 19.931985], [6.223363, 4.031213, 20.494646], [7.604824, 6.34823, 21.124803], [6.237167, 1.126331, 0.422008], [7.604824, 3.451284, 1.029853], [6.233955, 5.808585, 1.5856], [7.604824, 8.069147, 2.294763], [6.243783, 1.991003, 3.048356], [7.604824, 4.413139, 3.554181], [6.254715, 6.692141, 4.123517], [7.604824, 2.581849, 5.332517], [7.604824, 7.166319, 15.635655], [6.223708, 1.233074, 15.034166], [7.604824, 3.477105, 14.341884], [6.223014, 5.803672, 13.640144], [7.604824, -0.167413, 13.038241], [6.222802, 2.125745, 12.387676], [7.604824, 4.426067, 11.708399], [6.222867, 6.735649, 11.058208], [7.604824, 0.741042, 10.425912], [6.222822, 3.054295, 9.779211], [7.604824, 5.352992, 9.096754], [6.223317, 7.64172, 8.441631], [7.604824, 1.672588, 7.853069], [6.221811, 4.003243, 7.144679], [7.604824, 6.239133, 6.437009], [6.222029, 0.312469, 5.852674]]}, "relaxed_by_dft_angstrom": {"symbols": ["Pd", "Pd", "Pd", "Pd", "Pd", "Pd", "Pd", "Pd", "Pd", "Pd", "Pd", "Pd", "Pd", "Pd", "Pd", "Pd", "Pd", "Pd", "Pd", "Pd", "Pd", "Pd", "Pd", "Pd", "Pd", "Pd", "Pd", "Pd", "Pd", "Pd", "Pd", "Pd", "Pd", "Pd", "Pd", "Pd", "Pd", "Pd", "Pd", "Pd", "Pd", "Pd", "Pd", "Pd", "Pd", "Pd", "Pd", "Pd", "Pd", "Pd", "Pd", "Pd", "Pd", "Pd", "Pd", "Pd", "Pd", "Pd", "Pd", "Pd", "Pd", "Pd", "Pd", "Pd", "Pd", "Pd", "Pd", "Pd", "Pd", "Pd", "Pd", "Pd", "Pd", "Pd", "Pd", "Cu", "Pd", "Pd", "Pd", "Pd", "Pd", "Pd", "Pd", "Pd", "Pd", "Pd", "Pd", "Pd", "Pd", "Pd", "Pd", "Pd", "Pd", "Pd", "Pd", "Pd"], "cell": [[8.290332, 0.0, 0.0], [0.0, 8.290332, 0.0], [0.0, -0.829033, 21.45435]], "positions": [[0.695253, 4.890968, 16.172581], [2.076182, 0.818365, 17.336167], [0.695732, 3.054869, 17.959029], [2.077175, 5.438508, 18.458224], [0.694883, -0.608595, 19.168869], [2.07767, 1.680957, 19.919364], [0.695953, 4.031213, 20.494646], [2.080081, 6.337837, 21.09733], [0.682149, 1.126331, 0.422008], [2.074212, 3.431958, 1.025428], [0.685362, 5.808585, 1.5856], [2.053661, 8.081079, 2.326506], [0.675533, 1.991003, 3.048356], [2.074734, 4.435558, 3.543349], [0.664601, 6.692141, 4.123517], [2.075843, 2.58723, 5.312783], [2.07789, 7.165261, 15.633756], [0.695609, 1.233074, 15.034166], [2.077719, 3.477248, 14.341628], [0.696302, 5.803672, 13.640144], [2.077914, -0.167058, 13.036794], [0.696514, 2.125745, 12.387676], [2.078071, 4.426522, 11.706334], [0.696449, 6.735649, 11.058208], [2.077865, 0.74221, 10.422882], [0.696494, 3.054295, 9.779211], [2.078645, 5.353971, 9.093475], [0.696, 7.64172, 8.441631], [2.077745, 1.676219, 7.845325], [0.697505, 4.003243, 7.144679], [2.077668, 6.245519, 6.438217], [0.697287, 0.312469, 5.852674], [3.459658, 4.891018, 16.171449], [4.843134, 0.818365, 17.336167], [3.459658, 3.05462, 17.953717], [4.842141, 5.438508, 18.458224], [3.459658, -0.608837, 19.154595], [4.841646, 1.680957, 19.919364], [3.459658, 4.022091, 20.488434], [4.839235, 6.337837, 21.09733], [3.459658, 1.128855, 0.397545], [4.845104, 3.431958, 1.025428], [3.459658, 5.791056, 1.577172], [4.865655, 8.081079, 2.326506], [3.459658, 2.024436, 3.037974], [4.844582, 4.435558, 3.543349], [3.459658, 6.679982, 4.141865], [4.843473, 2.58723, 5.312783], [4.841426, 7.165261, 15.633756], [3.459658, 1.2331, 15.032339], [4.841597, 3.477248, 14.341628], [3.459658, 5.803551, 13.638935], [4.841403, -0.167058, 13.036794], [3.459658, 2.126241, 12.3861], [4.841245, 4.426522, 11.706334], [3.459658, 6.736381, 11.05713], [4.841451, 0.74221, 10.422882], [3.459658, 3.054888, 9.776028], [4.840672, 5.353971, 9.093475], [3.459658, 7.644436, 8.441664], [4.841571, 1.676219, 7.845325], [3.459658, 4.00449, 7.138707], [4.841649, 6.245519, 6.438217], [3.459658, 0.317481, 5.851166], [6.224063, 4.890968, 16.172581], [7.604824, 0.817276, 17.341911], [6.223584, 3.054869, 17.959029], [7.604824, 5.438118, 18.462175], [6.224433, -0.608595, 19.168869], [7.604824, 1.681293, 19.931985], [6.223363, 4.031213, 20.494646], [7.604824, 6.34823, 21.124803], [6.237167, 1.126331, 0.422008], [7.604824, 3.451284, 1.029853], [6.233955, 5.808585, 1.5856], [7.604824, 8.069147, 2.294763], [6.243783, 1.991003, 3.048356], [7.604824, 4.413139, 3.554181], [6.254715, 6.692141, 4.123517], [7.604824, 2.581849, 5.332517], [7.604824, 7.166319, 15.635655], [6.223708, 1.233074, 15.034166], [7.604824, 3.477105, 14.341884], [6.223014, 5.803672, 13.640144], [7.604824, -0.167413, 13.038241], [6.222802, 2.125745, 12.387676], [7.604824, 4.426067, 11.708399], [6.222867, 6.735649, 11.058208], [7.604824, 0.741042, 10.425912], [6.222822, 3.054295, 9.779211], [7.604824, 5.352992, 9.096754], [6.223317, 7.64172, 8.441631], [7.604824, 1.672588, 7.853069], [6.221811, 4.003243, 7.144679], [7.604824, 6.239133, 6.437009], [6.222029, 0.312469, 5.852674]]}}, {"cell": "Σ9(221) tilt boundary with one Cu", "site": "interstitial, with like sites only 2.75 Å apart, 8 neighbours at 2.34–2.54 Å and the next at 3.41", "energy_from_the_grain_eV": 0.291, "k_mesh": [4, 4, 2], "energy_eV": -677254.3125041326, "stress_GPa": [[0.3127, -0.0, -0.0], [-0.0, -0.9906, 0.0965], [-0.0, 0.0965, -2.4149]], "total_site_moment_bohr_magnetons": 0.0, "start_made_by": "relaxation in the learned potential PET-OMat", "start_angstrom": {"symbols": ["Pd", "Pd", "Pd", "Pd", "Pd", "Pd", "Pd", "Pd", "Pd", "Pd", "Pd", "Pd", "Pd", "Pd", "Pd", "Pd", "Pd", "Pd", "Pd", "Pd", "Pd", "Pd", "Pd", "Pd", "Pd", "Pd", "Pd", "Pd", "Pd", "Pd", "Pd", "Pd", "Pd", "Pd", "Pd", "Pd", "Pd", "Pd", "Pd", "Pd", "Pd", "Pd", "Pd", "Pd", "Pd", "Pd", "Pd", "Pd", "Pd", "Pd", "Pd", "Pd", "Pd", "Pd", "Pd", "Pd", "Pd", "Pd", "Pd", "Pd", "Pd", "Pd", "Pd", "Pd", "Pd", "Pd", "Pd", "Pd", "Pd", "Pd", "Pd", "Pd", "Pd", "Pd", "Pd", "Pd", "Pd", "Pd", "Pd", "Pd", "Pd", "Pd", "Pd", "Pd", "Pd", "Pd", "Pd", "Pd", "Pd", "Pd", "Pd", "Pd", "Pd", "Pd", "Pd", "Pd", "Cu"], "cell": [[8.290332, 0.0, 0.0], [0.0, 8.290332, 0.0], [0.0, -0.829033, 21.45435]], "positions": [[0.695744, 4.86956, 16.177055], [2.10989, 0.825458, 17.337908], [0.695744, 3.038536, 17.967474], [2.064336, 5.463535, 18.472096], [0.695744, -0.599709, 19.157572], [2.064618, 1.657592, 19.96615], [0.695744, 4.02217, 20.496293], [2.067766, 6.337832, 21.12993], [0.695744, 1.123929, 0.429154], [2.074188, 3.441356, 1.045814], [0.695744, 5.785861, 1.598808], [2.075629, 8.083427, 2.365118], [0.695744, 2.031778, 3.056063], [2.076193, 4.418279, 3.568018], [0.695744, 6.649469, 4.168676], [2.072024, 2.574632, 5.328262], [2.059801, 7.159583, 15.638642], [0.695744, 1.235684, 15.043836], [2.090864, 3.467282, 14.330474], [0.695744, 5.784373, 13.643502], [2.059057, -0.175553, 13.010689], [0.695744, 2.124221, 12.387981], [2.081761, 4.425217, 11.697775], [0.695744, 6.721478, 11.051134], [2.068312, 0.740703, 10.402955], [0.695744, 3.052955, 9.778705], [2.077129, 5.349473, 9.088407], [0.695744, 7.638478, 8.44419], [2.073221, 1.670714, 7.839859], [0.695744, 3.996977, 7.146383], [2.074728, 6.239102, 6.458511], [0.695744, 0.303236, 5.854932], [3.443326, 4.914555, 16.17311], [4.84091, 0.64728, 17.409428], [3.374119, 3.090377, 18.133201], [4.84091, 5.443587, 18.484109], [3.440961, -0.623443, 19.225931], [4.84091, 1.669585, 19.959965], [3.460514, 4.046785, 20.567821], [4.84091, 6.346823, 21.148447], [3.459514, 1.134233, 0.438614], [4.84091, 3.44107, 1.059285], [3.458465, 5.797523, 1.621894], [4.84091, 8.089795, 2.376969], [3.456691, 2.034336, 3.060885], [4.84091, 4.425743, 3.576579], [3.453381, 6.652234, 4.171767], [4.84091, 2.574964, 5.320662], [4.84091, 7.151363, 15.563675], [3.435971, 1.162527, 14.941], [4.84091, 3.60262, 14.030165], [3.437885, 5.847696, 13.598988], [4.84091, -0.158583, 12.9598], [3.445325, 2.116833, 12.310004], [4.84091, 4.479769, 11.581266], [3.450567, 6.755387, 11.013854], [4.84091, 0.75066, 10.368563], [3.453832, 3.057939, 9.734057], [4.84091, 5.369136, 9.043084], [3.455026, 7.650519, 8.419622], [4.84091, 1.676298, 7.821582], [3.456657, 4.002344, 7.121796], [4.84091, 6.24401, 6.441131], [3.457288, 0.312208, 5.841744], [6.238494, 4.914555, 16.17311], [7.57193, 0.825458, 17.337908], [6.307701, 3.090377, 18.133201], [7.617484, 5.463535, 18.472096], [6.240859, -0.623443, 19.225931], [7.617202, 1.657592, 19.96615], [6.221306, 4.046785, 20.567821], [7.614054, 6.337832, 21.12993], [6.222306, 1.134233, 0.438614], [7.607632, 3.441356, 1.045814], [6.223355, 5.797523, 1.621894], [7.606191, 8.083427, 2.365118], [6.225129, 2.034336, 3.060885], [7.605627, 4.418279, 3.568018], [6.228439, 6.652234, 4.171767], [7.609796, 2.574632, 5.328262], [7.622019, 7.159583, 15.638642], [6.245849, 1.162527, 14.941], [7.590955, 3.467282, 14.330474], [6.243935, 5.847696, 13.598988], [7.622763, -0.175553, 13.010689], [6.236495, 2.116833, 12.310004], [7.600058, 4.425217, 11.697775], [6.231253, 6.755387, 11.013854], [7.613508, 0.740703, 10.402955], [6.227988, 3.057939, 9.734057], [7.604691, 5.349473, 9.088407], [6.226794, 7.650519, 8.419622], [7.608599, 1.670714, 7.839859], [6.225162, 4.002344, 7.121796], [7.607092, 6.239102, 6.458511], [6.224532, 0.312208, 5.841744], [4.84091, 2.78467, 16.229492]]}, "relaxed_by_dft_angstrom": {"symbols": ["Pd", "Pd", "Pd", "Pd", "Pd", "Pd", "Pd", "Pd", "Pd", "Pd", "Pd", "Pd", "Pd", "Pd", "Pd", "Pd", "Pd", "Pd", "Pd", "Pd", "Pd", "Pd", "Pd", "Pd", "Pd", "Pd", "Pd", "Pd", "Pd", "Pd", "Pd", "Pd", "Pd", "Pd", "Pd", "Pd", "Pd", "Pd", "Pd", "Pd", "Pd", "Pd", "Pd", "Pd", "Pd", "Pd", "Pd", "Pd", "Pd", "Pd", "Pd", "Pd", "Pd", "Pd", "Pd", "Pd", "Pd", "Pd", "Pd", "Pd", "Pd", "Pd", "Pd", "Pd", "Pd", "Pd", "Pd", "Pd", "Pd", "Pd", "Pd", "Pd", "Pd", "Pd", "Pd", "Pd", "Pd", "Pd", "Pd", "Pd", "Pd", "Pd", "Pd", "Pd", "Pd", "Pd", "Pd", "Pd", "Pd", "Pd", "Pd", "Pd", "Pd", "Pd", "Pd", "Pd", "Cu"], "cell": [[8.290332, 0.0, 0.0], [0.0, 8.290332, 0.0], [0.0, -0.829033, 21.45435]], "positions": [[0.695744, 4.874408, 16.179697], [2.105234, 0.80716, 17.34238], [0.695744, 3.029859, 17.9665], [2.067558, 5.452591, 18.468033], [0.695744, -0.610023, 19.161077], [2.066004, 1.651868, 19.969105], [0.695744, 4.016825, 20.49504], [2.06796, 6.335568, 21.132852], [0.695744, 1.123693, 0.425833], [2.07476, 3.443498, 1.050068], [0.695744, 5.787057, 1.597018], [2.0757, 8.093631, 2.36043], [0.695744, 2.046191, 3.05726], [2.076119, 4.42984, 3.576298], [0.695744, 6.668196, 4.162412], [2.072, 2.574834, 5.330706], [2.064114, 7.155424, 15.630618], [0.695744, 1.226264, 15.048749], [2.087381, 3.466854, 14.334586], [0.695744, 5.785952, 13.642181], [2.060564, -0.175389, 13.00904], [0.695744, 2.123954, 12.394894], [2.081028, 4.424594, 11.699761], [0.695744, 6.719049, 11.046338], [2.068188, 0.743459, 10.412278], [0.695744, 3.051681, 9.777199], [2.077141, 5.347016, 9.082899], [0.695744, 7.63637, 8.449326], [2.072797, 1.669033, 7.845946], [0.695744, 3.997365, 7.14612], [2.075361, 6.241174, 6.450087], [0.695744, 0.307265, 5.865235], [3.446809, 4.909715, 16.16733], [4.84091, 0.647571, 17.405188], [3.374556, 3.076545, 18.127781], [4.84091, 5.426635, 18.480304], [3.442342, -0.633597, 19.22299], [4.84091, 1.664213, 19.962767], [3.457944, 4.04276, 20.563916], [4.84091, 6.344635, 21.149126], [3.459954, 1.135747, 0.436234], [4.84091, 3.444103, 1.060199], [3.459196, 5.797883, 1.619894], [4.84091, 8.099479, 2.370972], [3.456953, 2.046441, 3.064346], [4.84091, 4.435843, 3.583299], [3.453923, 6.671819, 4.163597], [4.84091, 2.57633, 5.323537], [4.84091, 7.1554, 15.553073], [3.435052, 1.169598, 14.949371], [4.84091, 3.600656, 14.040474], [3.439753, 5.847055, 13.591489], [4.84091, -0.15304, 12.955156], [3.445053, 2.121538, 12.314924], [4.84091, 4.47878, 11.583353], [3.451571, 6.752365, 11.004579], [4.84091, 0.75614, 10.374428], [3.45381, 3.05824, 9.731363], [4.84091, 5.36624, 9.037355], [3.455143, 7.65, 8.423197], [4.84091, 1.675061, 7.825639], [3.456238, 4.002376, 7.121733], [4.84091, 6.242555, 6.433383], [3.458047, 0.315114, 5.851558], [6.235011, 4.909715, 16.16733], [7.576586, 0.80716, 17.34238], [6.307264, 3.076545, 18.127781], [7.614262, 5.452591, 18.468033], [6.239478, -0.633597, 19.22299], [7.615816, 1.651868, 19.969105], [6.223876, 4.04276, 20.563916], [7.613859, 6.335568, 21.132852], [6.221866, 1.135747, 0.436234], [7.60706, 3.443498, 1.050068], [6.222624, 5.797883, 1.619894], [7.60612, 8.093631, 2.36043], [6.224867, 2.046441, 3.064346], [7.605701, 4.42984, 3.576298], [6.227897, 6.671819, 4.163597], [7.60982, 2.574834, 5.330706], [7.617705, 7.155424, 15.630618], [6.246768, 1.169598, 14.949371], [7.594439, 3.466854, 14.334586], [6.242067, 5.847055, 13.591489], [7.621255, -0.175389, 13.00904], [6.236767, 2.121538, 12.314924], [7.600792, 4.424594, 11.699761], [6.230249, 6.752365, 11.004579], [7.613632, 0.743459, 10.412278], [6.22801, 3.05824, 9.731363], [7.604679, 5.347016, 9.082899], [6.226677, 7.65, 8.423197], [7.609023, 1.669033, 7.845946], [6.225582, 4.002376, 7.121733], [7.606459, 6.241174, 6.450087], [6.223773, 0.315114, 5.851558], [4.84091, 2.784941, 16.233844]]}}, {"cell": "clean Σ5(100) twist boundary", "k_mesh": [4, 4, 2], "energy_eV": -698565.9906423743, "stress_GPa": [[2.1605, 0.0, -0.0], [0.0, 2.1605, -0.0], [-0.0, -0.0, -0.3227]], "total_site_moment_bohr_magnetons": 0.0, "start_made_by": "relaxation in the learned potential PET-OMat", "start_angstrom": {"symbols": ["Pd", "Pd", "Pd", "Pd", "Pd", "Pd", "Pd", "Pd", "Pd", "Pd", "Pd", "Pd", "Pd", "Pd", "Pd", "Pd", "Pd", "Pd", "Pd", "Pd", "Pd", "Pd", "Pd", "Pd", "Pd", "Pd", "Pd", "Pd", "Pd", "Pd", "Pd", "Pd", "Pd", "Pd", "Pd", "Pd", "Pd", "Pd", "Pd", "Pd", "Pd", "Pd", "Pd", "Pd", "Pd", "Pd", "Pd", "Pd", "Pd", "Pd", "Pd", "Pd", "Pd", "Pd", "Pd", "Pd", "Pd", "Pd", "Pd", "Pd", "Pd", "Pd", "Pd", "Pd", "Pd", "Pd", "Pd", "Pd", "Pd", "Pd", "Pd", "Pd", "Pd", "Pd", "Pd", "Pd", "Pd", "Pd", "Pd", "Pd", "Pd", "Pd", "Pd", "Pd", "Pd", "Pd", "Pd", "Pd", "Pd", "Pd", "Pd", "Pd", "Pd", "Pd", "Pd", "Pd", "Pd", "Pd", "Pd", "Pd"], "cell": [[8.290332, -2.763444, 0.0], [2.763444, 8.290332, 0.0], [0.0, 0.0, 20.149965]], "positions": [[8.56476, 2.975949, 16.29639], [3.108449, 2.921573, 16.29639], [2.983496, 5.668816, 16.29639], [0.290629, 0.087552, 16.29639], [8.57286, 0.150028, 16.052648], [9.954582, 4.295194, 18.255777], [4.441888, 4.322598, 18.193083], [7.218542, 1.517556, 18.193083], [1.636847, 1.545944, 18.193083], [1.650056, 4.267791, 18.193083], [0.291042, 0.158407, 0.010565], [8.57286, 0.150028, 0.010565], [8.564347, 2.905094, 0.010565], [3.037594, 2.921986, 0.010565], [3.054351, 5.668403, 0.010565], [1.636847, 1.545944, 1.978013], [1.650056, 4.267791, 1.978013], [9.954582, 4.295194, 1.915319], [4.441888, 4.322598, 1.978013], [7.218542, 1.517556, 1.978013], [3.108449, 2.921573, 3.874706], [2.983496, 5.668816, 3.874706], [5.817517, 2.850996, 3.874706], [8.57286, 0.150028, 4.118448], [8.56476, 2.975949, 3.874706], [8.25255, 2.039318, 13.949689], [2.171818, 3.233783, 13.949689], [9.954582, 4.295194, 14.193431], [6.683571, -0.170282, 13.949689], [0.602839, 1.024183, 13.949689], [1.945682, 5.154667, 12.052995], [4.146263, 3.435722, 12.052995], [6.331666, 1.813182, 12.052995], [8.57286, 0.150028, 11.990302], [8.050611, 4.013763, 12.052995], [6.626639, -0.1281, 10.085548], [0.560657, 0.967251, 10.085548], [8.294732, 2.09625, 10.085548], [2.22875, 3.191601, 10.085548], [9.954582, 4.295194, 10.085548], [8.57286, 0.150028, 8.180794], [2.523723, 1.250319, 8.118101], [1.945682, 5.154667, 8.118101], [4.146263, 3.435722, 8.118101], [6.331666, 1.813182, 8.118101], [2.171818, 3.233783, 6.221407], [9.954582, 4.295194, 5.977665], [6.683571, -0.170282, 6.221407], [0.602839, 1.024183, 6.221407], [8.25255, 2.039318, 6.221407], [3.037872, 0.212505, 16.29639], [8.635337, 5.685017, 16.29639], [5.74694, 0.141928, 16.29639], [5.817517, 2.850996, 16.29639], [5.809416, 5.676916, 16.052648], [4.427694, 1.53175, 18.255777], [7.205332, -1.20429, 18.193083], [4.455098, 7.044445, 18.193083], [7.163735, 4.309388, 18.193083], [4.4135, -1.259097, 18.193083], [5.81793, 2.921851, 0.010565], [5.809416, 5.676916, 0.010565], [3.037459, 0.14165, 0.010565], [8.564482, 5.68543, 0.010565], [5.817795, 0.141515, 0.010565], [7.163735, 4.309388, 1.978013], [4.4135, -1.259097, 1.978013], [4.427694, 1.53175, 1.915319], [7.205332, -1.20429, 1.978013], [4.455098, 7.044445, 1.978013], [8.635337, 5.685017, 3.874706], [5.74694, 0.141928, 3.874706], [0.290629, 0.087552, 3.874706], [5.809416, 5.676916, 4.118448], [3.037872, 0.212505, 3.874706], [2.725662, -0.724126, 13.949689], [7.698706, 5.997227, 13.949689], [4.427694, 1.53175, 14.193431], [3.920127, 5.356606, 13.949689], [6.129727, 3.787627, 13.949689], [4.709126, -0.372221, 12.052995], [6.909707, -2.091166, 12.052995], [3.568222, 7.34007, 12.052995], [5.809416, 5.676916, 11.990302], [2.523723, 1.250319, 12.052995], [3.863195, 5.398788, 10.085548], [6.087545, 3.730695, 10.085548], [2.767844, -0.667194, 10.085548], [7.755638, 5.955045, 10.085548], [4.427694, 1.53175, 10.085548], [5.809416, 5.676916, 8.180794], [8.050611, 4.013763, 8.118101], [4.709126, -0.372221, 8.118101], [6.909707, -2.091166, 8.118101], [3.568222, 7.34007, 8.118101], [7.698706, 5.997227, 6.221407], [4.427694, 1.53175, 5.977665], [3.920127, 5.356606, 6.221407], [6.129727, 3.787627, 6.221407], [2.725662, -0.724126, 6.221407]]}, "relaxed_by_dft_angstrom": {"symbols": ["Pd", "Pd", "Pd", "Pd", "Pd", "Pd", "Pd", "Pd", "Pd", "Pd", "Pd", "Pd", "Pd", "Pd", "Pd", "Pd", "Pd", "Pd", "Pd", "Pd", "Pd", "Pd", "Pd", "Pd", "Pd", "Pd", "Pd", "Pd", "Pd", "Pd", "Pd", "Pd", "Pd", "Pd", "Pd", "Pd", "Pd", "Pd", "Pd", "Pd", "Pd", "Pd", "Pd", "Pd", "Pd", "Pd", "Pd", "Pd", "Pd", "Pd", "Pd", "Pd", "Pd", "Pd", "Pd", "Pd", "Pd", "Pd", "Pd", "Pd", "Pd", "Pd", "Pd", "Pd", "Pd", "Pd", "Pd", "Pd", "Pd", "Pd", "Pd", "Pd", "Pd", "Pd", "Pd", "Pd", "Pd", "Pd", "Pd", "Pd", "Pd", "Pd", "Pd", "Pd", "Pd", "Pd", "Pd", "Pd", "Pd", "Pd", "Pd", "Pd", "Pd", "Pd", "Pd", "Pd", "Pd", "Pd", "Pd", "Pd"], "cell": [[8.290332, -2.763444, 0.0], [2.763444, 8.290332, 0.0], [0.0, 0.0, 20.149965]], "positions": [[8.561936, 2.984952, 16.293233], [3.117452, 2.924397, 16.293233], [2.974493, 5.665992, 16.293233], [0.293453, 0.078549, 16.293233], [8.57286, 0.150028, 16.050389], [9.954582, 4.295194, 18.257148], [4.439693, 4.324836, 18.194437], [7.22078, 1.519752, 18.194437], [1.634609, 1.543749, 18.194437], [1.652252, 4.265553, 18.194437], [0.287101, 0.160391, 0.010565], [8.57286, 0.150028, 0.010565], [8.568288, 2.90311, 0.010565], [3.03561, 2.918045, 0.010565], [3.056334, 5.672344, 0.010565], [1.634609, 1.543749, 1.976659], [1.652252, 4.265553, 1.976659], [9.954582, 4.295194, 1.913948], [4.439693, 4.324836, 1.976659], [7.22078, 1.519752, 1.976659], [3.117452, 2.924397, 3.877863], [2.974493, 5.665992, 3.877863], [5.820341, 2.841993, 3.877863], [8.57286, 0.150028, 4.120707], [8.561936, 2.984952, 3.877863], [8.244889, 2.03381, 13.952845], [2.16631, 3.241444, 13.952845], [9.954582, 4.295194, 14.19569], [6.689079, -0.177943, 13.952845], [0.6105, 1.029691, 13.952845], [1.948781, 5.15514, 12.051642], [4.143164, 3.435249, 12.051642], [6.331193, 1.816281, 12.051642], [8.57286, 0.150028, 11.988931], [8.051084, 4.010664, 12.051642], [6.627417, -0.123757, 10.085548], [0.556313, 0.968029, 10.085548], [8.299075, 2.095472, 10.085548], [2.227972, 3.187257, 10.085548], [9.954582, 4.295194, 10.085548], [8.57286, 0.150028, 8.182165], [2.524196, 1.24722, 8.119454], [1.948781, 5.15514, 8.119454], [4.143164, 3.435249, 8.119454], [6.331193, 1.816281, 8.119454], [2.16631, 3.241444, 6.21825], [9.954582, 4.295194, 5.975406], [6.689079, -0.177943, 6.21825], [0.6105, 1.029691, 6.21825], [8.244889, 2.03381, 6.21825], [3.035048, 0.221508, 16.293233], [8.64434, 5.687841, 16.293233], [5.737937, 0.139104, 16.293233], [5.820341, 2.841993, 16.293233], [5.809416, 5.676916, 16.050389], [4.427694, 1.53175, 18.257148], [7.203137, -1.202052, 18.194437], [4.457336, 7.04664, 18.194437], [7.161497, 4.307193, 18.194437], [4.415696, -1.261335, 18.194437], [5.813989, 2.923835, 0.010565], [5.809416, 5.676916, 0.010565], [3.0414, 0.139666, 0.010565], [8.562498, 5.681489, 0.010565], [5.819778, 0.145456, 0.010565], [7.161497, 4.307193, 1.976659], [4.415696, -1.261335, 1.976659], [4.427694, 1.53175, 1.913948], [7.203137, -1.202052, 1.976659], [4.457336, 7.04664, 1.976659], [8.64434, 5.687841, 3.877863], [5.737937, 0.139104, 3.877863], [0.293453, 0.078549, 3.877863], [5.809416, 5.676916, 4.120707], [3.035048, 0.221508, 3.877863], [2.718001, -0.729634, 13.952845], [7.693198, 6.004888, 13.952845], [4.427694, 1.53175, 14.19569], [3.925635, 5.348945, 13.952845], [6.137388, 3.793135, 13.952845], [4.712225, -0.371748, 12.051642], [6.906608, -2.091639, 12.051642], [3.567749, 7.343169, 12.051642], [5.809416, 5.676916, 11.988931], [2.524196, 1.24722, 12.051642], [3.863973, 5.403131, 10.085548], [6.083201, 3.731473, 10.085548], [2.772187, -0.667972, 10.085548], [7.75486, 5.950701, 10.085548], [4.427694, 1.53175, 10.085548], [5.809416, 5.676916, 8.182165], [8.051084, 4.010664, 8.119454], [4.712225, -0.371748, 8.119454], [6.906608, -2.091639, 8.119454], [3.567749, 7.343169, 8.119454], [7.693198, 6.004888, 6.21825], [4.427694, 1.53175, 5.975406], [3.925635, 5.348945, 6.21825], [6.137388, 3.793135, 6.21825], [2.718001, -0.729634, 6.21825]]}}, {"cell": "Σ5(100) twist boundary with one Cu", "site": "in place of one Pd, 0.0 Å from site 3, with like sites only 2.72 Å apart, 12 neighbours at 2.67–2.85 Å and the next at 3.86", "energy_from_the_grain_eV": -0.03, "k_mesh": [4, 4, 2], "energy_eV": -698211.7763986923, "stress_GPa": [[2.4979, 0.0023, 0.0093], [0.0023, 2.4896, -0.0274], [0.0093, -0.0274, 0.0661]], "total_site_moment_bohr_magnetons": 0.0, "start_made_by": "relaxation in the learned potential PET-OMat", "start_angstrom": {"symbols": ["Pd", "Pd", "Pd", "Pd", "Pd", "Pd", "Pd", "Pd", "Pd", "Pd", "Pd", "Pd", "Pd", "Pd", "Pd", "Pd", "Pd", "Pd", "Pd", "Pd", "Pd", "Pd", "Pd", "Pd", "Pd", "Pd", "Pd", "Pd", "Pd", "Pd", "Pd", "Pd", "Pd", "Pd", "Pd", "Pd", "Pd", "Pd", "Pd", "Pd", "Pd", "Pd", "Pd", "Pd", "Pd", "Pd", "Pd", "Pd", "Pd", "Pd", "Pd", "Pd", "Pd", "Pd", "Pd", "Pd", "Pd", "Pd", "Pd", "Pd", "Pd", "Pd", "Pd", "Pd", "Pd", "Pd", "Pd", "Pd", "Pd", "Pd", "Pd", "Pd", "Pd", "Pd", "Pd", "Pd", "Pd", "Pd", "Pd", "Pd", "Cu", "Pd", "Pd", "Pd", "Pd", "Pd", "Pd", "Pd", "Pd", "Pd", "Pd", "Pd", "Pd", "Pd", "Pd", "Pd", "Pd", "Pd", "Pd", "Pd"], "cell": [[8.290332, -2.763444, 0.0], [2.763444, 8.290332, 0.0], [0.0, 0.0, 20.149965]], "positions": [[8.566538, 2.988993, 16.286001], [3.12294, 2.923263, 16.292576], [2.979247, 5.666581, 16.288978], [0.296364, 0.08037, 16.28642], [8.576769, 0.151084, 16.046474], [9.957487, 4.299466, 18.252377], [4.446096, 4.326491, 18.192098], [7.225663, 1.52376, 18.191986], [1.638399, 1.544514, 18.192414], [1.657311, 4.268167, 18.193323], [0.290797, 0.162346, 0.011034], [8.576987, 0.15211, 0.011658], [8.573582, 2.905985, 0.010953], [3.040615, 2.919464, 0.011657], [3.060884, 5.674649, 0.011126], [1.63898, 1.545536, 1.98147], [1.656992, 4.267693, 1.980758], [9.959084, 4.297276, 1.919203], [4.443975, 4.32618, 1.981945], [7.224684, 1.522036, 1.980851], [3.119787, 2.927454, 3.887242], [2.979452, 5.668321, 3.88568], [5.825088, 2.843852, 3.887462], [8.575383, 0.153857, 4.129543], [8.567079, 2.985145, 3.886244], [8.225512, 2.021779, 13.952155], [2.174769, 3.247874, 13.952365], [9.944236, 4.305277, 14.191017], [6.654408, -0.181157, 13.928181], [0.608274, 1.039839, 13.946025], [1.945178, 5.16113, 12.060539], [4.143571, 3.450826, 12.05627], [6.297727, 1.784596, 12.060871], [8.575729, 0.150532, 11.997437], [8.045734, 4.006355, 12.058554], [6.605187, -0.126181, 10.114787], [0.557384, 0.973149, 10.102635], [8.289213, 2.089435, 10.102511], [2.234605, 3.187197, 10.101663], [9.94418, 4.302274, 10.099268], [8.573818, 0.151081, 8.198414], [2.527471, 1.249739, 8.136288], [1.944922, 5.158905, 8.135878], [4.142925, 3.442073, 8.135711], [6.32625, 1.814942, 8.1386], [2.165408, 3.245463, 6.229977], [9.950431, 4.299103, 5.988454], [6.688174, -0.172396, 6.229361], [0.606186, 1.035069, 6.232305], [8.24106, 2.038351, 6.231301], [3.038883, 0.222115, 16.286484], [8.64599, 5.696897, 16.27882], [5.745558, 0.145034, 16.286655], [5.823767, 2.845364, 16.284531], [5.816813, 5.683934, 16.038175], [4.433241, 1.532594, 18.25588], [7.206268, -1.199919, 18.192002], [4.462129, 7.047888, 18.191374], [7.166547, 4.31144, 18.190034], [4.420556, -1.259, 18.191235], [5.818997, 2.926134, 0.011831], [5.814158, 5.678479, 0.01264], [3.045664, 0.140901, 0.011883], [8.566659, 5.68336, 0.012296], [5.824456, 0.147243, 0.012363], [7.166251, 4.307699, 1.981905], [4.419786, -1.260026, 1.981245], [4.431824, 1.534092, 1.919342], [7.207597, -1.200783, 1.981665], [4.460176, 7.048821, 1.981137], [8.647173, 5.688903, 3.885962], [5.742345, 0.139931, 3.884179], [0.297676, 0.081274, 3.887965], [5.810182, 5.679237, 4.128818], [3.039517, 0.22303, 3.884504], [2.745589, -0.710699, 13.931208], [7.68726, 6.027243, 13.92829], [4.431197, 1.519543, 14.177532], [3.934208, 5.371414, 13.947297], [6.133022, 3.799247, 13.941811], [4.702216, -0.371218, 12.056431], [6.881501, -2.07297, 12.051243], [3.563308, 7.354832, 12.058938], [5.826895, 5.708471, 11.991763], [2.557289, 1.235301, 12.06225], [3.865996, 5.417747, 10.099773], [6.079993, 3.73301, 10.105608], [2.788974, -0.657201, 10.111644], [7.747622, 5.974359, 10.112486], [4.429538, 1.515134, 10.113978], [5.81016, 5.686344, 8.1998], [8.044349, 4.011982, 8.135602], [4.709317, -0.367145, 8.123526], [6.897678, -2.084248, 8.137666], [3.56228, 7.35107, 8.134644], [7.689748, 6.006689, 6.227127], [4.426558, 1.536726, 5.984848], [3.921315, 5.356331, 6.232735], [6.131594, 3.79709, 6.232428], [2.712107, -0.723878, 6.227575]]}, "relaxed_by_dft_angstrom": {"symbols": ["Pd", "Pd", "Pd", "Pd", "Pd", "Pd", "Pd", "Pd", "Pd", "Pd", "Pd", "Pd", "Pd", "Pd", "Pd", "Pd", "Pd", "Pd", "Pd", "Pd", "Pd", "Pd", "Pd", "Pd", "Pd", "Pd", "Pd", "Pd", "Pd", "Pd", "Pd", "Pd", "Pd", "Pd", "Pd", "Pd", "Pd", "Pd", "Pd", "Pd", "Pd", "Pd", "Pd", "Pd", "Pd", "Pd", "Pd", "Pd", "Pd", "Pd", "Pd", "Pd", "Pd", "Pd", "Pd", "Pd", "Pd", "Pd", "Pd", "Pd", "Pd", "Pd", "Pd", "Pd", "Pd", "Pd", "Pd", "Pd", "Pd", "Pd", "Pd", "Pd", "Pd", "Pd", "Pd", "Pd", "Pd", "Pd", "Pd", "Pd", "Cu", "Pd", "Pd", "Pd", "Pd", "Pd", "Pd", "Pd", "Pd", "Pd", "Pd", "Pd", "Pd", "Pd", "Pd", "Pd", "Pd", "Pd", "Pd", "Pd"], "cell": [[8.290332, -2.763444, 0.0], [2.763444, 8.290332, 0.0], [0.0, 0.0, 20.149965]], "positions": [[8.566538, 2.988993, 16.286001], [3.12294, 2.923263, 16.292576], [2.979247, 5.666581, 16.288978], [0.296364, 0.08037, 16.28642], [8.576769, 0.151084, 16.046474], [9.957487, 4.299466, 18.252377], [4.446096, 4.326491, 18.192098], [7.225663, 1.52376, 18.191986], [1.638399, 1.544514, 18.192414], [1.657311, 4.268167, 18.193323], [0.290797, 0.162346, 0.011034], [8.576987, 0.15211, 0.011658], [8.573582, 2.905985, 0.010953], [3.040615, 2.919464, 0.011657], [3.060884, 5.674649, 0.011126], [1.63898, 1.545536, 1.98147], [1.656992, 4.267693, 1.980758], [9.959084, 4.297276, 1.919203], [4.443975, 4.32618, 1.981945], [7.224684, 1.522036, 1.980851], [3.119787, 2.927454, 3.887242], [2.979452, 5.668321, 3.88568], [5.825088, 2.843852, 3.887462], [8.575383, 0.153857, 4.129543], [8.567079, 2.985145, 3.886244], [8.225512, 2.021779, 13.952155], [2.174769, 3.247874, 13.952365], [9.944236, 4.305277, 14.191017], [6.654408, -0.181157, 13.928181], [0.608274, 1.039839, 13.946025], [1.945178, 5.16113, 12.060539], [4.143571, 3.450826, 12.05627], [6.297727, 1.784596, 12.060871], [8.575729, 0.150532, 11.997437], [8.045734, 4.006355, 12.058554], [6.605187, -0.126181, 10.114787], [0.557384, 0.973149, 10.102635], [8.289213, 2.089435, 10.102511], [2.234605, 3.187197, 10.101663], [9.94418, 4.302274, 10.099268], [8.573818, 0.151081, 8.198414], [2.527471, 1.249739, 8.136288], [1.944922, 5.158905, 8.135878], [4.142925, 3.442073, 8.135711], [6.32625, 1.814942, 8.1386], [2.165408, 3.245463, 6.229977], [9.950431, 4.299103, 5.988454], [6.688174, -0.172396, 6.229361], [0.606186, 1.035069, 6.232305], [8.24106, 2.038351, 6.231301], [3.038883, 0.222115, 16.286484], [8.64599, 5.696897, 16.27882], [5.745558, 0.145034, 16.286655], [5.823767, 2.845364, 16.284531], [5.816813, 5.683934, 16.038175], [4.433241, 1.532594, 18.25588], [7.206268, -1.199919, 18.192002], [4.462129, 7.047888, 18.191374], [7.166547, 4.31144, 18.190034], [4.420556, -1.259, 18.191235], [5.818997, 2.926134, 0.011831], [5.814158, 5.678479, 0.01264], [3.045664, 0.140901, 0.011883], [8.566659, 5.68336, 0.012296], [5.824456, 0.147243, 0.012363], [7.166251, 4.307699, 1.981905], [4.419786, -1.260026, 1.981245], [4.431824, 1.534092, 1.919342], [7.207597, -1.200783, 1.981665], [4.460176, 7.048821, 1.981137], [8.647173, 5.688903, 3.885962], [5.742345, 0.139931, 3.884179], [0.297676, 0.081274, 3.887965], [5.810182, 5.679237, 4.128818], [3.039517, 0.22303, 3.884504], [2.745589, -0.710699, 13.931208], [7.68726, 6.027243, 13.92829], [4.431197, 1.519543, 14.177532], [3.934208, 5.371414, 13.947297], [6.133022, 3.799247, 13.941811], [4.702216, -0.371218, 12.056431], [6.881501, -2.07297, 12.051243], [3.563308, 7.354832, 12.058938], [5.826895, 5.708471, 11.991763], [2.557289, 1.235301, 12.06225], [3.865996, 5.417747, 10.099773], [6.079993, 3.73301, 10.105608], [2.788974, -0.657201, 10.111644], [7.747622, 5.974359, 10.112486], [4.429538, 1.515134, 10.113978], [5.81016, 5.686344, 8.1998], [8.044349, 4.011982, 8.135602], [4.709317, -0.367145, 8.123526], [6.897678, -2.084248, 8.137666], [3.56228, 7.35107, 8.134644], [7.689748, 6.006689, 6.227127], [4.426558, 1.536726, 5.984848], [3.921315, 5.356331, 6.232735], [6.131594, 3.79709, 6.232428], [2.712107, -0.723878, 6.227575]]}}, {"cell": "Σ5(100) twist boundary with one Cu", "site": "in place of one Pd, 0.1 Å from site 1, with like sites only 2.55 Å apart, 10 neighbours at 2.48–2.87 Å and the next at 3.60", "energy_from_the_grain_eV": 0.035, "k_mesh": [4, 4, 2], "energy_eV": -698211.7108973791, "stress_GPa": [[2.5069, -0.0203, 0.1827], [-0.0203, 2.5099, 0.0593], [0.1827, 0.0593, 0.0823]], "total_site_moment_bohr_magnetons": 0.0, "start_made_by": "relaxation in the learned potential PET-OMat", "start_angstrom": {"symbols": ["Pd", "Pd", "Pd", "Pd", "Pd", "Pd", "Pd", "Pd", "Pd", "Pd", "Pd", "Pd", "Pd", "Pd", "Pd", "Pd", "Pd", "Pd", "Pd", "Pd", "Pd", "Pd", "Pd", "Pd", "Pd", "Pd", "Pd", "Pd", "Pd", "Pd", "Pd", "Pd", "Pd", "Pd", "Pd", "Pd", "Pd", "Pd", "Pd", "Pd", "Pd", "Pd", "Pd", "Pd", "Pd", "Pd", "Pd", "Pd", "Pd", "Pd", "Pd", "Cu", "Pd", "Pd", "Pd", "Pd", "Pd", "Pd", "Pd", "Pd", "Pd", "Pd", "Pd", "Pd", "Pd", "Pd", "Pd", "Pd", "Pd", "Pd", "Pd", "Pd", "Pd", "Pd", "Pd", "Pd", "Pd", "Pd", "Pd", "Pd", "Pd", "Pd", "Pd", "Pd", "Pd", "Pd", "Pd", "Pd", "Pd", "Pd", "Pd", "Pd", "Pd", "Pd", "Pd", "Pd", "Pd", "Pd", "Pd", "Pd"], "cell": [[8.290332, -2.763444, 0.0], [2.763444, 8.290332, 0.0], [0.0, 0.0, 20.149965]], "positions": [[8.535837, 3.03071, 16.282107], [3.092348, 2.92033, 16.30595], [2.955581, 5.659994, 16.292419], [0.211734, 0.07748, 16.297482], [8.54876, 0.148941, 16.052981], [9.917352, 4.298914, 18.248679], [4.421154, 4.317336, 18.190468], [7.192721, 1.505626, 18.167883], [1.586551, 1.540971, 18.18912], [1.62144, 4.271899, 18.187576], [0.251462, 0.158927, 0.003263], [8.540563, 0.150454, 0.002351], [8.539993, 2.8997, 0.001301], [3.008702, 2.910865, -0.000345], [3.03332, 5.66656, 0.00624], [1.607971, 1.541536, 1.969886], [1.62888, 4.264758, 1.972155], [9.933136, 4.289548, 1.912693], [4.41606, 4.318798, 1.972337], [7.195089, 1.514103, 1.975086], [3.094895, 2.919196, 3.872996], [2.956039, 5.659222, 3.883572], [5.795568, 2.84153, 3.877507], [8.560304, 0.152268, 4.121414], [8.538778, 2.982923, 3.879517], [8.286133, 2.047439, 13.954965], [2.195882, 3.258648, 13.956372], [9.948966, 4.327442, 14.233344], [6.738184, -0.151679, 13.956028], [0.661997, 1.03458, 13.976727], [1.978044, 5.173362, 12.061277], [4.178819, 3.45326, 12.067483], [6.362991, 1.835195, 12.063657], [8.60688, 0.155958, 11.996015], [8.082731, 4.040465, 12.073725], [6.657364, -0.11458, 10.098419], [0.586747, 0.974873, 10.097666], [8.326776, 2.110067, 10.098072], [2.258798, 3.19865, 10.097302], [9.982306, 4.310756, 10.098385], [8.597253, 0.157843, 8.192554], [2.549385, 1.256968, 8.130147], [1.975268, 5.166427, 8.132056], [4.169313, 3.446319, 8.126813], [6.355723, 1.828552, 8.128709], [2.186795, 3.252992, 6.226187], [9.965628, 4.303, 5.97922], [6.708172, -0.162538, 6.221927], [0.634451, 1.038833, 6.216525], [8.270973, 2.042921, 6.229945], [2.977728, 0.229227, 16.289436], [8.613755, 5.661958, 16.375778], [5.676152, 0.077125, 16.260944], [5.792662, 2.822609, 16.289304], [5.828825, 5.673687, 16.058569], [4.401916, 1.508798, 18.244665], [7.145054, -1.217205, 18.16895], [4.423563, 7.043742, 18.186781], [7.140741, 4.306772, 18.179689], [4.385012, -1.283283, 18.175751], [5.787513, 2.908504, 0.00242], [5.78424, 5.670134, 0.005301], [3.008178, 0.135282, 0.004202], [8.532272, 5.675291, 0.012266], [5.790387, 0.13399, 0.000206], [7.136956, 4.298683, 1.972394], [4.389547, -1.264631, 1.975145], [4.403339, 1.523735, 1.9105], [7.177245, -1.203511, 1.975033], [4.431511, 7.042586, 1.974706], [8.622629, 5.680746, 3.872903], [5.717504, 0.132151, 3.88547], [0.269952, 0.07994, 3.878224], [5.796164, 5.67833, 4.120703], [3.010477, 0.222386, 3.877683], [2.770816, -0.734919, 13.952393], [7.766374, 6.031646, 14.061308], [4.446041, 1.541809, 14.200258], [3.951843, 5.36799, 13.966806], [6.186847, 3.816639, 13.976707], [4.755226, -0.373165, 12.070716], [6.9367, -2.081833, 12.078517], [3.597638, 7.354777, 12.070436], [5.852556, 5.687326, 12.012865], [2.562107, 1.25475, 12.061648], [3.894334, 5.417155, 10.098725], [6.112326, 3.747108, 10.098719], [2.80501, -0.661215, 10.099911], [7.785817, 5.962103, 10.093831], [4.459052, 1.542807, 10.099032], [5.832565, 5.68566, 8.188301], [8.074826, 4.022598, 8.127356], [4.739082, -0.361046, 8.129107], [6.933357, -2.080699, 8.123521], [3.592558, 7.3546, 8.126979], [7.712591, 6.017385, 6.223356], [4.437571, 1.540292, 5.98003], [3.943351, 5.362087, 6.221145], [6.160771, 3.800451, 6.215562], [2.741985, -0.720036, 6.226792]]}, "relaxed_by_dft_angstrom": {"symbols": ["Pd", "Pd", "Pd", "Pd", "Pd", "Pd", "Pd", "Pd", "Pd", "Pd", "Pd", "Pd", "Pd", "Pd", "Pd", "Pd", "Pd", "Pd", "Pd", "Pd", "Pd", "Pd", "Pd", "Pd", "Pd", "Pd", "Pd", "Pd", "Pd", "Pd", "Pd", "Pd", "Pd", "Pd", "Pd", "Pd", "Pd", "Pd", "Pd", "Pd", "Pd", "Pd", "Pd", "Pd", "Pd", "Pd", "Pd", "Pd", "Pd", "Pd", "Pd", "Cu", "Pd", "Pd", "Pd", "Pd", "Pd", "Pd", "Pd", "Pd", "Pd", "Pd", "Pd", "Pd", "Pd", "Pd", "Pd", "Pd", "Pd", "Pd", "Pd", "Pd", "Pd", "Pd", "Pd", "Pd", "Pd", "Pd", "Pd", "Pd", "Pd", "Pd", "Pd", "Pd", "Pd", "Pd", "Pd", "Pd", "Pd", "Pd", "Pd", "Pd", "Pd", "Pd", "Pd", "Pd", "Pd", "Pd", "Pd", "Pd"], "cell": [[8.290332, -2.763444, 0.0], [2.763444, 8.290332, 0.0], [0.0, 0.0, 20.149965]], "positions": [[8.534383, 3.037694, 16.280166], [3.090185, 2.91813, 16.305653], [2.955119, 5.656461, 16.293645], [0.200878, 0.080088, 16.296285], [8.551532, 0.149514, 16.049997], [9.916153, 4.298597, 18.247623], [4.421849, 4.315953, 18.191106], [7.191572, 1.504964, 18.164113], [1.584014, 1.540734, 18.187197], [1.619709, 4.272705, 18.185643], [0.250247, 0.159171, 0.003443], [8.539439, 0.152143, 0.000464], [8.539477, 2.900339, 0.001912], [3.00763, 2.910349, 8.3e-05], [3.034232, 5.665183, 0.005648], [1.606377, 1.542214, 1.969748], [1.629113, 4.265211, 1.972128], [9.933784, 4.289964, 1.91228], [4.417278, 4.317619, 1.973461], [7.194157, 1.513254, 1.975644], [3.09373, 2.917495, 3.872778], [2.957932, 5.660263, 3.883926], [5.796663, 2.841015, 3.877774], [8.562355, 0.153068, 4.121802], [8.540733, 2.981609, 3.878933], [8.289842, 2.053946, 13.951386], [2.194186, 3.25911, 13.955591], [9.952108, 4.3266, 14.229618], [6.741771, -0.141622, 13.951493], [0.663177, 1.034095, 13.976584], [1.975877, 5.174627, 12.059489], [4.177133, 3.454398, 12.068697], [6.362315, 1.838788, 12.064424], [8.608563, 0.158175, 11.994458], [8.08216, 4.044091, 12.072865], [6.658093, -0.114822, 10.099235], [0.588755, 0.974392, 10.096929], [8.325349, 2.110344, 10.09696], [2.258764, 3.198808, 10.095771], [9.98184, 4.311801, 10.097937], [8.597699, 0.157011, 8.190805], [2.550146, 1.256017, 8.130179], [1.97365, 5.166953, 8.131168], [4.170006, 3.446828, 8.126552], [6.356327, 1.828325, 8.128936], [2.187943, 3.251249, 6.226816], [9.965096, 4.302643, 5.979456], [6.70765, -0.1633, 6.221884], [0.635683, 1.03563, 6.21718], [8.272577, 2.042794, 6.230172], [2.976957, 0.227257, 16.289953], [8.603386, 5.657772, 16.387328], [5.677963, 0.067478, 16.25696], [5.79136, 2.8242, 16.290507], [5.830488, 5.67611, 16.058335], [4.401791, 1.508822, 18.243844], [7.143395, -1.218392, 18.165436], [4.420756, 7.043397, 18.184188], [7.140441, 4.307987, 18.18142], [4.383257, -1.281469, 18.176253], [5.787626, 2.905557, 0.00267], [5.784468, 5.66935, 0.006338], [3.005244, 0.135217, 0.00335], [8.532353, 5.676126, 0.009689], [5.789154, 0.132292, -0.000326], [7.137739, 4.298464, 1.971878], [4.388354, -1.265151, 1.975854], [4.401249, 1.52187, 1.911995], [7.176211, -1.202734, 1.974641], [4.431255, 7.042203, 1.975936], [8.621601, 5.677931, 3.872804], [5.71741, 0.130376, 3.885926], [0.268106, 0.083271, 3.877481], [5.799499, 5.676523, 4.120787], [3.008644, 0.220602, 3.878538], [2.778159, -0.736154, 13.950169], [7.783191, 6.027982, 14.072712], [4.443234, 1.539913, 14.20126], [3.949418, 5.373087, 13.966657], [6.182808, 3.81957, 13.976971], [4.757395, -0.372702, 12.074515], [6.940278, -2.080549, 12.079273], [3.598978, 7.354506, 12.07122], [5.853979, 5.687951, 12.016161], [2.562176, 1.254647, 12.061807], [3.893222, 5.416812, 10.098669], [6.111649, 3.74914, 10.099659], [2.805769, -0.662272, 10.101221], [7.786401, 5.964898, 10.095029], [4.459781, 1.543245, 10.099215], [5.833171, 5.686285, 8.188152], [8.073441, 4.023502, 8.127824], [4.740367, -0.361412, 8.129696], [6.934795, -2.081182, 8.123182], [3.593151, 7.353317, 8.127182], [7.713923, 6.015095, 6.224041], [4.437134, 1.538274, 5.980934], [3.942459, 5.363138, 6.221608], [6.159501, 3.798601, 6.2164], [2.746143, -0.721715, 6.227825]]}}, {"cell": "Σ5(100) twist boundary with one Cu", "site": "in place of one Pd, 0.0 Å from site 4, 12 neighbours at 2.70–2.75 Å and the next at 3.81", "energy_from_the_grain_eV": 0.059, "k_mesh": [4, 4, 2], "energy_eV": -698211.6874091874, "stress_GPa": [[2.4875, 0.0, -0.0], [0.0, 2.4875, 0.0], [-0.0, 0.0, 0.0356]], "total_site_moment_bohr_magnetons": 0.0, "start_made_by": "relaxation in the learned potential PET-OMat", "start_angstrom": {"symbols": ["Pd", "Pd", "Pd", "Pd", "Pd", "Pd", "Pd", "Pd", "Pd", "Pd", "Pd", "Pd", "Pd", "Pd", "Pd", "Pd", "Pd", "Pd", "Pd", "Pd", "Pd", "Pd", "Pd", "Pd", "Pd", "Pd", "Pd", "Pd", "Pd", "Pd", "Pd", "Pd", "Pd", "Pd", "Pd", "Pd", "Pd", "Pd", "Pd", "Pd", "Pd", "Pd", "Pd", "Pd", "Pd", "Pd", "Pd", "Pd", "Pd", "Pd", "Pd", "Pd", "Pd", "Pd", "Pd", "Cu", "Pd", "Pd", "Pd", "Pd", "Pd", "Pd", "Pd", "Pd", "Pd", "Pd", "Pd", "Pd", "Pd", "Pd", "Pd", "Pd", "Pd", "Pd", "Pd", "Pd", "Pd", "Pd", "Pd", "Pd", "Pd", "Pd", "Pd", "Pd", "Pd", "Pd", "Pd", "Pd", "Pd", "Pd", "Pd", "Pd", "Pd", "Pd", "Pd", "Pd", "Pd", "Pd", "Pd", "Pd"], "cell": [[8.290332, -2.763444, 0.0], [2.763444, 8.290332, 0.0], [0.0, 0.0, 20.149965]], "positions": [[8.548248, 2.993685, 16.305332], [3.124077, 2.913514, 16.32388], [2.969945, 5.655056, 16.305332], [0.308575, 0.076753, 16.305332], [8.573578, 0.153497, 16.067854], [9.9553, 4.298663, 18.261044], [4.434793, 4.292355, 18.203133], [7.185547, 1.528837, 18.203133], [1.671276, 1.541601, 18.203133], [1.639038, 4.267637, 18.197983], [0.301145, 0.158611, 0.007065], [8.573578, 0.153497, 0.005031], [8.555678, 2.911828, 0.007065], [3.049551, 2.900423, -0.012269], [3.051802, 5.662485, 0.007065], [1.644263, 1.543579, 1.967111], [1.646826, 4.266611, 1.971402], [9.9553, 4.298663, 1.907661], [4.436771, 4.319368, 1.967111], [7.21256, 1.526859, 1.967111], [3.114644, 2.927407, 3.877954], [2.973491, 5.666409, 3.873532], [5.8206, 2.848986, 3.877954], [8.573578, 0.153497, 4.116401], [8.559602, 2.990139, 3.873532], [8.247676, 2.036096, 13.964732], [2.170651, 3.241813, 13.970441], [9.9553, 4.298663, 14.209213], [6.686172, -0.171375, 13.970441], [0.609147, 1.034342, 13.964732], [1.949889, 5.156992, 12.063423], [4.144159, 3.438801, 12.063235], [6.331994, 1.819472, 12.063235], [8.573578, 0.153497, 12.000882], [8.050185, 4.013742, 12.063423], [6.628574, -0.120043, 10.093617], [0.556954, 0.971322, 10.094091], [8.299868, 2.099116, 10.094091], [2.228249, 3.19048, 10.093617], [9.9553, 4.298663, 10.094896], [8.573578, 0.153497, 8.186977], [2.524529, 1.249812, 8.124544], [1.94935, 5.158953, 8.124241], [4.143005, 3.439102, 8.124544], [6.332294, 1.820626, 8.124544], [2.166079, 3.243826, 6.221041], [9.9553, 4.298663, 5.975275], [6.690744, -0.173388, 6.221041], [0.610616, 1.031623, 6.218083], [8.246207, 2.038816, 6.218083], [3.050117, 0.230885, 16.32388], [8.650322, 5.705715, 16.305332], [5.732746, 0.156924, 16.32388], [5.806706, 2.839553, 16.32388], [5.810134, 5.680385, 16.067854], [4.428412, 1.535219, 18.262923], [7.217785, -1.197199, 18.197983], [4.459438, 7.036178, 18.197983], [7.160829, 4.324592, 18.197983], [4.42203, -1.221917, 18.203133], [5.793615, 2.91408, -0.012269], [5.810134, 5.680385, 0.005031], [3.063208, 0.156358, -0.012269], [8.568464, 5.698285, 0.007065], [5.807271, 0.170016, -0.012269], [7.159803, 4.316805, 1.971402], [4.420052, -1.24893, 1.967111], [4.428412, 1.535219, 1.919555], [7.209997, -1.196173, 1.971402], [4.460464, 7.043966, 1.971402], [8.646776, 5.694361, 3.873532], [5.742179, 0.143031, 3.877954], [0.297221, 0.080299, 3.873532], [5.810134, 5.680385, 4.116401], [3.036223, 0.221452, 3.877954], [2.721818, -0.722542, 13.970441], [7.692733, 6.006287, 13.964732], [4.428412, 1.535219, 14.212248], [3.927534, 5.354483, 13.964732], [6.135005, 3.79298, 13.970441], [4.712664, -0.368363, 12.063235], [6.906934, -2.086554, 12.063423], [3.570082, 7.347028, 12.063423], [5.810134, 5.680385, 12.000882], [2.524829, 1.250966, 12.063235], [3.864514, 5.406676, 10.094091], [6.083673, 3.735381, 10.093617], [2.773149, -0.664943, 10.093617], [7.755753, 5.954093, 10.094091], [4.428412, 1.535219, 10.09375], [5.810134, 5.680385, 8.186977], [8.052146, 4.014281, 8.124241], [4.713818, -0.368663, 8.124544], [6.907473, -2.088515, 8.124241], [3.568121, 7.346489, 8.124241], [7.695452, 6.007755, 6.218083], [4.428412, 1.535219, 5.978045], [3.924815, 5.353015, 6.218083], [6.137018, 3.797552, 6.221041], [2.719805, -0.727113, 6.221041]]}, "relaxed_by_dft_angstrom": {"symbols": ["Pd", "Pd", "Pd", "Pd", "Pd", "Pd", "Pd", "Pd", "Pd", "Pd", "Pd", "Pd", "Pd", "Pd", "Pd", "Pd", "Pd", "Pd", "Pd", "Pd", "Pd", "Pd", "Pd", "Pd", "Pd", "Pd", "Pd", "Pd", "Pd", "Pd", "Pd", "Pd", "Pd", "Pd", "Pd", "Pd", "Pd", "Pd", "Pd", "Pd", "Pd", "Pd", "Pd", "Pd", "Pd", "Pd", "Pd", "Pd", "Pd", "Pd", "Pd", "Pd", "Pd", "Pd", "Pd", "Cu", "Pd", "Pd", "Pd", "Pd", "Pd", "Pd", "Pd", "Pd", "Pd", "Pd", "Pd", "Pd", "Pd", "Pd", "Pd", "Pd", "Pd", "Pd", "Pd", "Pd", "Pd", "Pd", "Pd", "Pd", "Pd", "Pd", "Pd", "Pd", "Pd", "Pd", "Pd", "Pd", "Pd", "Pd", "Pd", "Pd", "Pd", "Pd", "Pd", "Pd", "Pd", "Pd", "Pd", "Pd"], "cell": [[8.290332, -2.763444, 0.0], [2.763444, 8.290332, 0.0], [0.0, 0.0, 20.149965]], "positions": [[8.547579, 2.994045, 16.307084], [3.118094, 2.906772, 16.325429], [2.969585, 5.654387, 16.307084], [0.309244, 0.076393, 16.307084], [8.573578, 0.153497, 16.067317], [9.9553, 4.298663, 18.260967], [4.430485, 4.287034, 18.202794], [7.180227, 1.533146, 18.202794], [1.676596, 1.537292, 18.202794], [1.63465, 4.26687, 18.197438], [0.304598, 0.156355, 0.00647], [8.573578, 0.153497, 0.002934], [8.552225, 2.914083, 0.00647], [3.048846, 2.898839, -0.012953], [3.049548, 5.659032, 0.00647], [1.646992, 1.541769, 1.965901], [1.642347, 4.266727, 1.972204], [9.9553, 4.298663, 1.908357], [4.434961, 4.316639, 1.965901], [7.209832, 1.528669, 1.965901], [3.111632, 2.924676, 3.878409], [2.97326, 5.664985, 3.873894], [5.817869, 2.851999, 3.878409], [8.573578, 0.153497, 4.116198], [8.558178, 2.990371, 3.873894], [8.250963, 2.034355, 13.9654], [2.176903, 3.239562, 13.969546], [9.9553, 4.298663, 14.210615], [6.67992, -0.169124, 13.969546], [0.60586, 1.036083, 13.9654], [1.950185, 5.157534, 12.065314], [4.144982, 3.439891, 12.060865], [6.333084, 1.818649, 12.060865], [8.573578, 0.153497, 12.00238], [8.050726, 4.013446, 12.065314], [6.629508, -0.121416, 10.093761], [0.556714, 0.971239, 10.094582], [8.300109, 2.099199, 10.094582], [2.227315, 3.191854, 10.093761], [9.9553, 4.298663, 10.095346], [8.573578, 0.153497, 8.185825], [2.524061, 1.250144, 8.125288], [1.949066, 5.15898, 8.124177], [4.143336, 3.439569, 8.125288], [6.332762, 1.820294, 8.125288], [2.167155, 3.243264, 6.221883], [9.9553, 4.298663, 5.975543], [6.689668, -0.172825, 6.221883], [0.610001, 1.031165, 6.218663], [8.246823, 2.039273, 6.218663], [3.056859, 0.224901, 16.325429], [8.650682, 5.706383, 16.307084], [5.738729, 0.163666, 16.325429], [5.799964, 2.845537, 16.325429], [5.810134, 5.680385, 16.067317], [4.428412, 1.535219, 18.26307], [7.222173, -1.196432, 18.197438], [4.460204, 7.03179, 18.197438], [7.160063, 4.32898, 18.197438], [4.426338, -1.216596, 18.202794], [5.792031, 2.914785, -0.012953], [5.810134, 5.680385, 0.002934], [3.064792, 0.155653, -0.012953], [8.570719, 5.701738, 0.00647], [5.807978, 0.171599, -0.012953], [7.15992, 4.321283, 1.972204], [4.421862, -1.246201, 1.965901], [4.428412, 1.535219, 1.919044], [7.214476, -1.196289, 1.972204], [4.460347, 7.039487, 1.972204], [8.647007, 5.695785, 3.873894], [5.745192, 0.145762, 3.878409], [0.298646, 0.080067, 3.873894], [5.810134, 5.680385, 4.116198], [3.038954, 0.218439, 3.878409], [2.724069, -0.716289, 13.969546], [7.690992, 6.002999, 13.9654], [4.428412, 1.535219, 14.200093], [3.929275, 5.357771, 13.9654], [6.132754, 3.786727, 13.969546], [4.711841, -0.369453, 12.060865], [6.906638, -2.087096, 12.065314], [3.569541, 7.347324, 12.065314], [5.810134, 5.680385, 12.00238], [2.52374, 1.251789, 12.060865], [3.864432, 5.406917, 10.094582], [6.085047, 3.736316, 10.093761], [2.771776, -0.665878, 10.093761], [7.755836, 5.953853, 10.094582], [4.428412, 1.535219, 10.092281], [5.810134, 5.680385, 8.185825], [8.052173, 4.014565, 8.124177], [4.713487, -0.369131, 8.125288], [6.907757, -2.088542, 8.124177], [3.568094, 7.346205, 8.124177], [7.695909, 6.00714, 6.218663], [4.428412, 1.535219, 5.979958], [3.924358, 5.35363, 6.218663], [6.136456, 3.796475, 6.221883], [2.720367, -0.726037, 6.221883]]}}], "run_times": ["r²SCAN equation of state in the DFT code (1 atoms): 6 s on 16 vCPUs (AMD EPYC).", "vibrations with the learned potential PET-OMat (108 atoms): 68 s on 16 vCPUs (Intel Xeon).", "search for sites, and vibrations, with the learned potential PET-OMat, 4 runs (88 to 108 atoms): 72 to 342 s each on 16 vCPUs (AMD EPYC, Intel Xeon).", "r²SCAN relaxation, 15 runs (88 to 108 atoms): 31 to 917 s each on 16 vCPUs (AMD EPYC, Intel Xeon).", "search for the boundary's structure with the learned potential PET-OMat, 3 runs (88 to 100 atoms): 54 to 67 s each on 16 vCPUs (AMD EPYC, Intel Xeon)."]}